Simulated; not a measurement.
{"material": "Mg in Rh at 600 K", "family": "solutes at the grain boundaries of liners, plugs and other chip metals", "design": {"metal": "Rh", "solute": "Mg", "kelvin": 600}, "subject": "A solute's segregation to high-angle grain boundaries of a metal", "method": "The DFT code: r²SCAN with PAW at 420 eV and Gaussian smearing of 0.2 eV, extrapolated to none, with spin where the host is Co, and a starting spin on solutes that may keep one. One solute lies in a crystal of 96 to 128 atoms, or at one of three high-angle boundaries in a periodic bicrystal of 80 to 112. The learned potential PET-OMat (or PET-MAD, for Ti, and for O and F in Co, Mo and W) picks up to four sites at each, and DFT relaxes them. The boundaries' widths, the harmonic vibrations and the thermal expansion come from such a potential. White and Coghlan's isotherm combines the sites. Each energy is corrected, from DFT's stress, for the strain that the cell would release if the grain could swell or the boundary widen. The boundary's stiffness is the potential's.", "check_against_measurements": {"summary": "No usable free energy of one solute was found measured in any of these metals, so the checks are on others. On fourteen pairs in Cu, Ni, Al, Pt and Nb, the change between two solutes was 0.28 eV off, against 0.46 for predicting no change, and on ten in Fe it was 0.55 against 0.35, mostly since P and S were 1.1 and 0.7 eV too strong, with nearly every large change in the right direction. The measured values were about 0.6 of ours, so the error grows with the strength. Four pairs in hcp metals were checked, which is too few for a verdict. Ca and Y in Mg (−0.37 and −0.25 eV) were near the −0.32 and −0.27 that we derived from single boundaries' profiles (Mouhib 2024, whose own value from the peak is about −0.16, and Robson 2016). Co and Cr in Zr were too strong by 1.2 and 0.5 eV, against tracer diffusion's −0.07 and 0 (Corvalán Moya 2007), and the cause is unchecked. In an as-grown Ru film, which needn't be at equilibrium, one impurity that segregates in our calculation wasn't enriched at the boundaries (Wang and co-workers). Nothing checks the deepest site or the added volume, and the clean boundaries' energies, which the reports print, failed a check against hot metals, by threefold in W and Mo.", "properties": {"free energy of segregation to the boundaries": {"bar": "unchecked", "least_change_taken_as_resolved": "0.7 eV"}}, "failed": {"a clean boundary's energy": "an error in a change of 0.60 in the logarithm, against a bar of 0.30 and 0.50 for predicting no change"}}, "limits": "Three ordered boundaries stand for a polycrystal's. The sites fill independently, so solutes neither attract nor repel one another, beyond their own images 5 to 10 Å away. Whether the solute would dissolve or precipitate isn't tested. A site is set aside if the boundary rebuilds around it and stays so without the solute. In the small cell one grain can slide about 1 Å towards a solute. Such sites are kept, and their number is rough. A solute with no preference comes out near −0.05 eV, since the sites that are counted can make several monolayers. The boundaries in Ti, hcp Co and Au include twins or other boundaries of low energy, since some that are more general rebuild in the potential. r²SCAN in the DFT code gives hcp Co a fault of −75 mJ/m², against a measured 27 (Korner 1983), and magnetises Pd, which is held nonmagnetic here. The causes are unchecked. A solute with spin starts from one state in each cell, and no lower one is sought. In test cells of non-magnetic metals, of which only Cu's had a grain boundary, other starts lowered none by more than 0.13 eV, except Co in Au (0.7 eV). At the twist boundaries of Ti and hcp Co, the k-mesh lacks some of the cell's symmetry along its long axis, which the DFT code may warn of. The effect wasn't measured.", "values": [{"property": "volume that one dissolved atom adds", "value": 1.593, "unit": "Å³"}, {"property": "free energy of segregation to the boundaries", "value": -0.333, "unit": "eV"}, {"property": "segregation energy at the deepest site that was calculated", "value": -0.472, "unit": "eV"}], "free_energy_of_segregation_eV_by_kelvin": {"400": -0.353, "500": -0.342, "600": -0.333, "700": -0.326, "800": -0.322, "900": -0.319}, "report": "Rh is fcc here, with a = 3.800 Å and a bulk modulus of 282 GPa.\nIn the grain, Mg (in place of one Rh, 12 neighbours at 2.70 Å and the next at 3.78) changes the volume by +1.59 Å³, or +12% of one Rh atom's. The learned potential PET-OMat relaxed that cell, and r²SCAN relaxed it further.\nThe energy to move one Mg from the grain to each site, without vibrations, so that a negative one attracts it. The learned potential PET-OMat picked and first relaxed these sites, and r²SCAN in the DFT code relaxed them further wherever its forces asked for that. A site's number names a place in that clean boundary, and is the same for every solute in this metal. Its count can take in other sites that are nearly alike.\n  Σ5(210) tilt, clean 1.48 J/m² at 0 K:\n    -0.47 eV, counted as 6.2 sites/nm² (in place of one Rh, 0.0 Å from site 2, 12 neighbours at 2.81–2.85 Å and the next at 3.80)\n    -0.37 eV, counted as 6.2 sites/nm² (in place of one Rh, 0.3 Å from site 3, 11 neighbours at 2.64–2.97 Å and the next at 3.39)\n    -0.32 eV, counted as 6.2 sites/nm² (in place of one Rh, 0.3 Å from site 3, 11 neighbours at 2.65–3.01 Å and the next at 3.36)\n  Σ9(221) tilt, clean 1.19 J/m² at 0 K:\n    -0.10 eV, counted as 9.2 sites/nm² (in place of one Rh, 0.1 Å from site 3, with like sites only 2.69 Å apart, 12 neighbours at 2.65–3.16 Å and the next at 3.58)\n    -0.10 eV, counted as 9.2 sites/nm² (in place of one Rh, 0.2 Å from site 2, with like sites only 2.69 Å apart, 11 neighbours at 2.51–3.09 Å and the next at 3.57)\n    -0.03 eV, counted as 9.2 sites/nm² (in place of one Rh, 0.1 Å from site 4, with like sites only 2.69 Å apart, 11 neighbours at 2.64–2.82 Å and the next at 3.60)\n  Σ5(100) twist, clean 1.22 J/m² at 0 K:\n    -0.43 eV, counted as 5.5 sites/nm² (in place of one Rh, 0.0 Å from site 2, 12 neighbours at 2.77–2.80 Å and the next at 3.76)\n    -0.15 eV, counted as 22.2 sites/nm² (in place of one Rh, 0.1 Å from site 1, with like sites only 2.46 Å apart, 10 neighbours at 2.49–2.80 Å and the next at 3.29)\n    -0.10 eV, counted as 22.2 sites/nm² (in place of one Rh, 0.0 Å from site 3, with like sites only 2.67 Å apart, 12 neighbours at 2.66–2.80 Å and the next at 3.71)\nTo the three boundaries together, at 600 K and a quarter of a monolayer, the free energy of segregation is -0.33 eV. It would be -0.35 without the vibrations and thermal expansion, which are the learned potential's, on the structures that it relaxed.", "cells": [{"cell": "clean grain", "k_mesh": [6, 6, 6], "energy_eV": -692849.3279165209, "stress_GPa": [[-0.2297, 0.0, -0.0], [0.0, -0.2297, 0.0], [-0.0, 0.0, -0.2297]], "total_site_moment_bohr_magnetons": 0.0, "start_made_by": "the ideal lattice", "start_angstrom": {"symbols": ["Rh", "Rh", "Rh", "Rh", "Rh", "Rh", "Rh", "Rh", "Rh", "Rh", "Rh", "Rh", "Rh", "Rh", "Rh", "Rh", "Rh", "Rh", "Rh", "Rh", "Rh", "Rh", "Rh", "Rh", "Rh", "Rh", "Rh", "Rh", "Rh", "Rh", "Rh", "Rh", "Rh", "Rh", "Rh", "Rh", "Rh", "Rh", "Rh", "Rh", "Rh", "Rh", "Rh", "Rh", "Rh", "Rh", "Rh", "Rh", "Rh", "Rh", "Rh", "Rh", "Rh", "Rh", "Rh", "Rh", "Rh", "Rh", "Rh", "Rh", "Rh", "Rh", "Rh", "Rh", "Rh", "Rh", "Rh", "Rh", "Rh", "Rh", "Rh", "Rh", "Rh", "Rh", "Rh", "Rh", "Rh", "Rh", "Rh", "Rh", "Rh", "Rh", "Rh", "Rh", "Rh", "Rh", "Rh", "Rh", "Rh", "Rh", "Rh", "Rh", "Rh", "Rh", "Rh", "Rh", "Rh", "Rh", "Rh", "Rh", "Rh", "Rh", "Rh", "Rh", "Rh", "Rh", "Rh", "Rh"], "cell": [[11.3991, 0.0, 0.0], [0.0, 11.3991, 0.0], [0.0, 0.0, 11.3991]], "positions": [[0.0, 0.0, 0.0], [0.0, 1.89985, 1.89985], [1.89985, 0.0, 1.89985], [1.89985, 1.89985, 0.0], [0.0, 0.0, 3.7997], [0.0, 1.89985, 5.69955], [1.89985, 0.0, 5.69955], [1.89985, 1.89985, 3.7997], [0.0, 0.0, 7.5994], [0.0, 1.89985, 9.49925], [1.89985, 0.0, 9.49925], [1.89985, 1.89985, 7.5994], [0.0, 3.7997, 0.0], [0.0, 5.69955, 1.89985], [1.89985, 3.7997, 1.89985], [1.89985, 5.69955, 0.0], [0.0, 3.7997, 3.7997], [0.0, 5.69955, 5.69955], [1.89985, 3.7997, 5.69955], [1.89985, 5.69955, 3.7997], [0.0, 3.7997, 7.5994], [0.0, 5.69955, 9.49925], [1.89985, 3.7997, 9.49925], [1.89985, 5.69955, 7.5994], [0.0, 7.5994, 0.0], [0.0, 9.49925, 1.89985], [1.89985, 7.5994, 1.89985], [1.89985, 9.49925, 0.0], [0.0, 7.5994, 3.7997], [0.0, 9.49925, 5.69955], [1.89985, 7.5994, 5.69955], [1.89985, 9.49925, 3.7997], [0.0, 7.5994, 7.5994], [0.0, 9.49925, 9.49925], [1.89985, 7.5994, 9.49925], [1.89985, 9.49925, 7.5994], [3.7997, 0.0, 0.0], [3.7997, 1.89985, 1.89985], [5.69955, 0.0, 1.89985], [5.69955, 1.89985, 0.0], [3.7997, 0.0, 3.7997], [3.7997, 1.89985, 5.69955], [5.69955, 0.0, 5.69955], [5.69955, 1.89985, 3.7997], [3.7997, 0.0, 7.5994], [3.7997, 1.89985, 9.49925], [5.69955, 0.0, 9.49925], [5.69955, 1.89985, 7.5994], [3.7997, 3.7997, 0.0], [3.7997, 5.69955, 1.89985], [5.69955, 3.7997, 1.89985], [5.69955, 5.69955, 0.0], [3.7997, 3.7997, 3.7997], [3.7997, 5.69955, 5.69955], [5.69955, 3.7997, 5.69955], [5.69955, 5.69955, 3.7997], [3.7997, 3.7997, 7.5994], [3.7997, 5.69955, 9.49925], [5.69955, 3.7997, 9.49925], [5.69955, 5.69955, 7.5994], [3.7997, 7.5994, 0.0], [3.7997, 9.49925, 1.89985], [5.69955, 7.5994, 1.89985], [5.69955, 9.49925, 0.0], [3.7997, 7.5994, 3.7997], [3.7997, 9.49925, 5.69955], [5.69955, 7.5994, 5.69955], [5.69955, 9.49925, 3.7997], [3.7997, 7.5994, 7.5994], [3.7997, 9.49925, 9.49925], [5.69955, 7.5994, 9.49925], [5.69955, 9.49925, 7.5994], [7.5994, 0.0, 0.0], [7.5994, 1.89985, 1.89985], [9.49925, 0.0, 1.89985], [9.49925, 1.89985, 0.0], [7.5994, 0.0, 3.7997], [7.5994, 1.89985, 5.69955], [9.49925, 0.0, 5.69955], [9.49925, 1.89985, 3.7997], [7.5994, 0.0, 7.5994], [7.5994, 1.89985, 9.49925], [9.49925, 0.0, 9.49925], [9.49925, 1.89985, 7.5994], [7.5994, 3.7997, 0.0], [7.5994, 5.69955, 1.89985], [9.49925, 3.7997, 1.89985], [9.49925, 5.69955, 0.0], [7.5994, 3.7997, 3.7997], [7.5994, 5.69955, 5.69955], [9.49925, 3.7997, 5.69955], [9.49925, 5.69955, 3.7997], [7.5994, 3.7997, 7.5994], [7.5994, 5.69955, 9.49925], [9.49925, 3.7997, 9.49925], [9.49925, 5.69955, 7.5994], [7.5994, 7.5994, 0.0], [7.5994, 9.49925, 1.89985], [9.49925, 7.5994, 1.89985], [9.49925, 9.49925, 0.0], [7.5994, 7.5994, 3.7997], [7.5994, 9.49925, 5.69955], [9.49925, 7.5994, 5.69955], [9.49925, 9.49925, 3.7997], [7.5994, 7.5994, 7.5994], [7.5994, 9.49925, 9.49925], [9.49925, 7.5994, 9.49925], [9.49925, 9.49925, 7.5994]]}, "relaxed_by_dft_angstrom": {"symbols": ["Rh", "Rh", "Rh", "Rh", "Rh", "Rh", "Rh", "Rh", "Rh", "Rh", "Rh", "Rh", "Rh", "Rh", "Rh", "Rh", "Rh", "Rh", "Rh", "Rh", "Rh", "Rh", "Rh", "Rh", "Rh", "Rh", "Rh", "Rh", "Rh", "Rh", "Rh", "Rh", "Rh", "Rh", "Rh", "Rh", "Rh", "Rh", "Rh", "Rh", "Rh", "Rh", "Rh", "Rh", "Rh", "Rh", "Rh", "Rh", "Rh", "Rh", "Rh", "Rh", "Rh", "Rh", "Rh", "Rh", "Rh", "Rh", "Rh", "Rh", "Rh", "Rh", "Rh", "Rh", "Rh", "Rh", "Rh", "Rh", "Rh", "Rh", "Rh", "Rh", "Rh", "Rh", "Rh", "Rh", "Rh", "Rh", "Rh", "Rh", "Rh", "Rh", "Rh", "Rh", "Rh", "Rh", "Rh", "Rh", "Rh", "Rh", "Rh", "Rh", "Rh", "Rh", "Rh", "Rh", "Rh", "Rh", "Rh", "Rh", "Rh", "Rh", "Rh", "Rh", "Rh", "Rh", "Rh", "Rh"], "cell": [[11.3991, 0.0, 0.0], [0.0, 11.3991, 0.0], [0.0, 0.0, 11.3991]], "positions": [[-0.0, -0.0, -0.0], [-0.0, 1.89985, 1.89985], [1.89985, -0.0, 1.89985], [1.89985, 1.89985, -0.0], [-0.0, -0.0, 3.7997], [-0.0, 1.89985, 5.69955], [1.89985, -0.0, 5.69955], [1.89985, 1.89985, 3.7997], [-0.0, -0.0, 7.5994], [-0.0, 1.89985, 9.49925], [1.89985, -0.0, 9.49925], [1.89985, 1.89985, 7.5994], [-0.0, 3.7997, -0.0], [-0.0, 5.69955, 1.89985], [1.89985, 3.7997, 1.89985], [1.89985, 5.69955, -0.0], [-0.0, 3.7997, 3.7997], [-0.0, 5.69955, 5.69955], [1.89985, 3.7997, 5.69955], [1.89985, 5.69955, 3.7997], [-0.0, 3.7997, 7.5994], [-0.0, 5.69955, 9.49925], [1.89985, 3.7997, 9.49925], [1.89985, 5.69955, 7.5994], [-0.0, 7.5994, -0.0], [-0.0, 9.49925, 1.89985], [1.89985, 7.5994, 1.89985], [1.89985, 9.49925, -0.0], [-0.0, 7.5994, 3.7997], [-0.0, 9.49925, 5.69955], [1.89985, 7.5994, 5.69955], [1.89985, 9.49925, 3.7997], [-0.0, 7.5994, 7.5994], [-0.0, 9.49925, 9.49925], [1.89985, 7.5994, 9.49925], [1.89985, 9.49925, 7.5994], [3.7997, -0.0, -0.0], [3.7997, 1.89985, 1.89985], [5.69955, -0.0, 1.89985], [5.69955, 1.89985, -0.0], [3.7997, -0.0, 3.7997], [3.7997, 1.89985, 5.69955], [5.69955, -0.0, 5.69955], [5.69955, 1.89985, 3.7997], [3.7997, -0.0, 7.5994], [3.7997, 1.89985, 9.49925], [5.69955, -0.0, 9.49925], [5.69955, 1.89985, 7.5994], [3.7997, 3.7997, -0.0], [3.7997, 5.69955, 1.89985], [5.69955, 3.7997, 1.89985], [5.69955, 5.69955, -0.0], [3.7997, 3.7997, 3.7997], [3.7997, 5.69955, 5.69955], [5.69955, 3.7997, 5.69955], [5.69955, 5.69955, 3.7997], [3.7997, 3.7997, 7.5994], [3.7997, 5.69955, 9.49925], [5.69955, 3.7997, 9.49925], [5.69955, 5.69955, 7.5994], [3.7997, 7.5994, -0.0], [3.7997, 9.49925, 1.89985], [5.69955, 7.5994, 1.89985], [5.69955, 9.49925, -0.0], [3.7997, 7.5994, 3.7997], [3.7997, 9.49925, 5.69955], [5.69955, 7.5994, 5.69955], [5.69955, 9.49925, 3.7997], [3.7997, 7.5994, 7.5994], [3.7997, 9.49925, 9.49925], [5.69955, 7.5994, 9.49925], [5.69955, 9.49925, 7.5994], [7.5994, -0.0, -0.0], [7.5994, 1.89985, 1.89985], [9.49925, -0.0, 1.89985], [9.49925, 1.89985, -0.0], [7.5994, -0.0, 3.7997], [7.5994, 1.89985, 5.69955], [9.49925, -0.0, 5.69955], [9.49925, 1.89985, 3.7997], [7.5994, -0.0, 7.5994], [7.5994, 1.89985, 9.49925], [9.49925, -0.0, 9.49925], [9.49925, 1.89985, 7.5994], [7.5994, 3.7997, -0.0], [7.5994, 5.69955, 1.89985], [9.49925, 3.7997, 1.89985], [9.49925, 5.69955, -0.0], [7.5994, 3.7997, 3.7997], [7.5994, 5.69955, 5.69955], [9.49925, 3.7997, 5.69955], [9.49925, 5.69955, 3.7997], [7.5994, 3.7997, 7.5994], [7.5994, 5.69955, 9.49925], [9.49925, 3.7997, 9.49925], [9.49925, 5.69955, 7.5994], [7.5994, 7.5994, -0.0], [7.5994, 9.49925, 1.89985], [9.49925, 7.5994, 1.89985], [9.49925, 9.49925, -0.0], [7.5994, 7.5994, 3.7997], [7.5994, 9.49925, 5.69955], [9.49925, 7.5994, 5.69955], [9.49925, 9.49925, 3.7997], [7.5994, 7.5994, 7.5994], [7.5994, 9.49925, 9.49925], [9.49925, 7.5994, 9.49925], [9.49925, 9.49925, 7.5994]]}}, {"cell": "grain with one Mg", "site": "in place of one Rh, 12 neighbours at 2.70 Å and the next at 3.78", "energy_from_the_grain_eV": 0.0, "k_mesh": [6, 6, 6], "energy_eV": -688361.3042625643, "stress_GPa": [[-0.533, 0.0, -0.0], [0.0, -0.533, -0.0], [-0.0, -0.0, -0.533]], "total_site_moment_bohr_magnetons": 0.0, "start_made_by": "relaxation in the learned potential PET-OMat", "start_angstrom": {"symbols": ["Mg", "Rh", "Rh", "Rh", "Rh", "Rh", "Rh", "Rh", "Rh", "Rh", "Rh", "Rh", "Rh", "Rh", "Rh", "Rh", "Rh", "Rh", "Rh", "Rh", "Rh", "Rh", "Rh", "Rh", "Rh", "Rh", "Rh", "Rh", "Rh", "Rh", "Rh", "Rh", "Rh", "Rh", "Rh", "Rh", "Rh", "Rh", "Rh", "Rh", "Rh", "Rh", "Rh", "Rh", "Rh", "Rh", "Rh", "Rh", "Rh", "Rh", "Rh", "Rh", "Rh", "Rh", "Rh", "Rh", "Rh", "Rh", "Rh", "Rh", "Rh", "Rh", "Rh", "Rh", "Rh", "Rh", "Rh", "Rh", "Rh", "Rh", "Rh", "Rh", "Rh", "Rh", "Rh", "Rh", "Rh", "Rh", "Rh", "Rh", "Rh", "Rh", "Rh", "Rh", "Rh", "Rh", "Rh", "Rh", "Rh", "Rh", "Rh", "Rh", "Rh", "Rh", "Rh", "Rh", "Rh", "Rh", "Rh", "Rh", "Rh", "Rh", "Rh", "Rh", "Rh", "Rh", "Rh", "Rh"], "cell": [[11.3991, 0.0, 0.0], [0.0, 11.3991, 0.0], [0.0, 0.0, 11.3991]], "positions": [[0.001142, 0.002503, 0.005775], [0.001142, 1.917138, 1.92041], [1.915776, 0.002503, 1.92041], [1.915776, 1.917138, 0.005775], [0.001142, 0.002503, 3.790878], [0.001142, 1.902035, 5.705325], [1.900673, 0.002503, 5.705325], [1.901943, 1.903305, 3.805988], [0.001142, 0.002503, 7.619772], [0.001142, 1.917138, 9.49024], [1.915776, 0.002503, 9.49024], [1.901943, 1.903305, 7.604662], [0.001142, 3.787606, 0.005775], [0.001142, 5.702053, 1.905307], [1.901943, 3.802716, 1.906577], [1.900673, 5.702053, 0.005775], [0.001142, 3.811988, 3.81526], [0.001142, 5.702053, 5.705325], [1.90466, 3.803191, 5.705325], [1.90466, 5.702053, 3.806463], [0.001142, 3.811988, 7.59539], [0.001142, 5.702053, 9.505344], [1.901943, 3.802716, 9.504073], [1.90466, 5.702053, 7.604187], [0.001142, 7.6165, 0.005775], [0.001142, 9.486968, 1.92041], [1.901943, 7.60139, 1.906577], [1.915776, 9.486968, 0.005775], [0.001142, 7.592118, 3.81526], [0.001142, 9.502072, 5.705325], [1.90466, 7.600915, 5.705325], [1.901943, 9.500801, 3.805988], [0.001142, 7.592118, 7.59539], [0.001142, 9.486968, 9.49024], [1.901943, 7.60139, 9.504073], [1.901943, 9.500801, 7.604662], [3.786245, 0.002503, 0.005775], [3.801354, 1.903305, 1.906577], [5.700692, 0.002503, 1.905307], [5.700692, 1.902035, 0.005775], [3.810626, 0.002503, 3.81526], [3.80183, 1.906022, 5.705325], [5.700692, 0.002503, 5.705325], [5.700692, 1.906022, 3.806463], [3.810626, 0.002503, 7.59539], [3.801354, 1.903305, 9.504073], [5.700692, 0.002503, 9.505344], [5.700692, 1.906022, 7.604187], [3.810626, 3.811988, 0.005775], [3.80183, 5.702053, 1.909294], [5.700692, 3.803191, 1.909294], [5.700692, 5.702053, 0.005775], [3.80058, 3.801942, 3.805214], [3.802885, 5.702053, 5.705325], [5.700692, 3.804246, 5.705325], [5.700692, 5.702053, 3.807518], [3.80058, 3.801942, 7.605436], [3.80183, 5.702053, 9.501356], [5.700692, 3.803191, 9.501356], [5.700692, 5.702053, 7.603132], [3.810626, 7.592118, 0.005775], [3.801354, 9.500801, 1.906577], [5.700692, 7.600915, 1.909294], [5.700692, 9.502072, 0.005775], [3.80058, 7.602164, 3.805214], [3.80183, 9.498084, 5.705325], [5.700692, 7.59986, 5.705325], [5.700692, 9.498084, 3.806463], [3.80058, 7.602164, 7.605436], [3.801354, 9.500801, 9.504073], [5.700692, 7.600915, 9.501356], [5.700692, 9.498084, 7.604187], [7.615138, 0.002503, 0.005775], [7.600029, 1.903305, 1.906577], [9.485607, 0.002503, 1.92041], [9.485607, 1.917138, 0.005775], [7.590757, 0.002503, 3.81526], [7.599553, 1.906022, 5.705325], [9.50071, 0.002503, 5.705325], [9.49944, 1.903305, 3.805988], [7.590757, 0.002503, 7.59539], [7.600029, 1.903305, 9.504073], [9.485607, 0.002503, 9.49024], [9.49944, 1.903305, 7.604662], [7.590757, 3.811988, 0.005775], [7.599553, 5.702053, 1.909294], [9.49944, 3.802716, 1.906577], [9.50071, 5.702053, 0.005775], [7.600803, 3.801942, 3.805214], [7.598498, 5.702053, 5.705325], [9.496723, 3.803191, 5.705325], [9.496723, 5.702053, 3.806463], [7.600803, 3.801942, 7.605436], [7.599553, 5.702053, 9.501356], [9.49944, 3.802716, 9.504073], [9.496723, 5.702053, 7.604187], [7.590757, 7.592118, 0.005775], [7.600029, 9.500801, 1.906577], [9.49944, 7.60139, 1.906577], [9.485607, 9.486968, 0.005775], [7.600803, 7.602164, 3.805214], [7.599553, 9.498084, 5.705325], [9.496723, 7.600915, 5.705325], [9.49944, 9.500801, 3.805988], [7.600803, 7.602164, 7.605436], [7.600029, 9.500801, 9.504073], [9.49944, 7.60139, 9.504073], [9.49944, 9.500801, 7.604662]]}, "relaxed_by_dft_angstrom": {"symbols": ["Mg", "Rh", "Rh", "Rh", "Rh", "Rh", "Rh", "Rh", "Rh", "Rh", "Rh", "Rh", "Rh", "Rh", "Rh", "Rh", "Rh", "Rh", "Rh", "Rh", "Rh", "Rh", "Rh", "Rh", "Rh", "Rh", "Rh", "Rh", "Rh", "Rh", "Rh", "Rh", "Rh", "Rh", "Rh", "Rh", "Rh", "Rh", "Rh", "Rh", "Rh", "Rh", "Rh", "Rh", "Rh", "Rh", "Rh", "Rh", "Rh", "Rh", "Rh", "Rh", "Rh", "Rh", "Rh", "Rh", "Rh", "Rh", "Rh", "Rh", "Rh", "Rh", "Rh", "Rh", "Rh", "Rh", "Rh", "Rh", "Rh", "Rh", "Rh", "Rh", "Rh", "Rh", "Rh", "Rh", "Rh", "Rh", "Rh", "Rh", "Rh", "Rh", "Rh", "Rh", "Rh", "Rh", "Rh", "Rh", "Rh", "Rh", "Rh", "Rh", "Rh", "Rh", "Rh", "Rh", "Rh", "Rh", "Rh", "Rh", "Rh", "Rh", "Rh", "Rh", "Rh", "Rh", "Rh", "Rh"], "cell": [[11.3991, 0.0, 0.0], [0.0, 11.3991, 0.0], [0.0, 0.0, 11.3991]], "positions": [[0.001142, 0.002503, 0.005775], [0.001142, 1.913271, 1.916543], [1.911909, 0.002503, 1.916543], [1.911909, 1.913271, 0.005775], [0.001142, 0.002503, 3.788636], [0.001142, 1.901368, 5.705325], [1.900007, 0.002503, 5.705325], [1.901472, 1.902834, 3.805122], [0.001142, 0.002503, 7.622014], [0.001142, 1.913271, 9.494107], [1.911909, 0.002503, 9.494107], [1.901472, 1.902834, 7.605528], [0.001142, 3.785364, 0.005775], [0.001142, 5.702053, 1.90464], [1.901472, 3.80185, 1.906106], [1.900007, 5.702053, 0.005775], [0.001142, 3.814353, 3.817625], [0.001142, 5.702053, 5.705325], [1.904935, 3.802455, 5.705325], [1.904935, 5.702053, 3.805727], [0.001142, 3.814353, 7.593025], [0.001142, 5.702053, 9.50601], [1.901472, 3.80185, 9.504544], [1.904935, 5.702053, 7.604923], [0.001142, 7.618742, 0.005775], [0.001142, 9.490835, 1.916543], [1.901472, 7.602256, 1.906106], [1.911909, 9.490835, 0.005775], [0.001142, 7.589753, 3.817625], [0.001142, 9.502738, 5.705325], [1.904935, 7.601651, 5.705325], [1.901472, 9.501272, 3.805122], [0.001142, 7.589753, 7.593025], [0.001142, 9.490835, 9.494107], [1.901472, 7.602256, 9.504544], [1.901472, 9.501272, 7.605528], [3.784003, 0.002503, 0.005775], [3.800489, 1.902834, 1.906106], [5.700692, 0.002503, 1.90464], [5.700692, 1.901368, 0.005775], [3.812992, 0.002503, 3.817625], [3.801094, 1.906296, 5.705325], [5.700692, 0.002503, 5.705325], [5.700692, 1.906296, 3.805727], [3.812992, 0.002503, 7.593025], [3.800489, 1.902834, 9.504544], [5.700692, 0.002503, 9.50601], [5.700692, 1.906296, 7.604923], [3.812992, 3.814353, 0.005775], [3.801094, 5.702053, 1.909568], [5.700692, 3.802455, 1.909568], [5.700692, 5.702053, 0.005775], [3.799419, 3.800781, 3.804053], [3.802697, 5.702053, 5.705325], [5.700692, 3.804059, 5.705325], [5.700692, 5.702053, 3.807331], [3.799419, 3.800781, 7.606597], [3.801094, 5.702053, 9.501082], [5.700692, 3.802455, 9.501082], [5.700692, 5.702053, 7.603319], [3.812992, 7.589753, 0.005775], [3.800489, 9.501272, 1.906106], [5.700692, 7.601651, 1.909568], [5.700692, 9.502738, 0.005775], [3.799419, 7.603325, 3.804053], [3.801094, 9.49781, 5.705325], [5.700692, 7.600047, 5.705325], [5.700692, 9.49781, 3.805727], [3.799419, 7.603325, 7.606597], [3.800489, 9.501272, 9.504544], [5.700692, 7.601651, 9.501082], [5.700692, 9.49781, 7.604923], [7.617381, 0.002503, 0.005775], [7.600895, 1.902834, 1.906106], [9.489474, 0.002503, 1.916543], [9.489474, 1.913271, 0.005775], [7.588392, 0.002503, 3.817625], [7.60029, 1.906296, 5.705325], [9.501376, 0.002503, 5.705325], [9.499911, 1.902834, 3.805122], [7.588392, 0.002503, 7.593025], [7.600895, 1.902834, 9.504544], [9.489474, 0.002503, 9.494107], [9.499911, 1.902834, 7.605528], [7.588392, 3.814353, 0.005775], [7.60029, 5.702053, 1.909568], [9.499911, 3.80185, 1.906106], [9.501376, 5.702053, 0.005775], [7.601964, 3.800781, 3.804053], [7.598686, 5.702053, 5.705325], [9.496448, 3.802455, 5.705325], [9.496448, 5.702053, 3.805727], [7.601964, 3.800781, 7.606597], [7.60029, 5.702053, 9.501082], [9.499911, 3.80185, 9.504544], [9.496448, 5.702053, 7.604923], [7.588392, 7.589753, 0.005775], [7.600895, 9.501272, 1.906106], [9.499911, 7.602256, 1.906106], [9.489474, 9.490835, 0.005775], [7.601964, 7.603325, 3.804053], [7.60029, 9.49781, 5.705325], [9.496448, 7.601651, 5.705325], [9.499911, 9.501272, 3.805122], [7.601964, 7.603325, 7.606597], [7.600895, 9.501272, 9.504544], [9.499911, 7.602256, 9.504544], [9.499911, 9.501272, 7.605528]]}}, {"cell": "clean Σ5(210) tilt boundary", "k_mesh": [4, 4, 2], "energy_eV": -564531.9694971903, "stress_GPa": [[2.7026, -0.0021, 0.0071], [-0.0021, 3.1722, 0.1587], [0.0071, 0.1587, -0.5658]], "total_site_moment_bohr_magnetons": 0.0, "start_made_by": "relaxation in the learned potential PET-OMat", "start_angstrom": {"symbols": ["Rh", "Rh", "Rh", "Rh", "Rh", "Rh", "Rh", "Rh", "Rh", "Rh", "Rh", "Rh", "Rh", "Rh", "Rh", "Rh", "Rh", "Rh", "Rh", "Rh", "Rh", "Rh", "Rh", "Rh", "Rh", "Rh", "Rh", "Rh", "Rh", "Rh", "Rh", "Rh", "Rh", "Rh", "Rh", "Rh", "Rh", "Rh", "Rh", "Rh", "Rh", "Rh", "Rh", "Rh", "Rh", "Rh", "Rh", "Rh", "Rh", "Rh", "Rh", "Rh", "Rh", "Rh", "Rh", "Rh", "Rh", "Rh", "Rh", "Rh", "Rh", "Rh", "Rh", "Rh", "Rh", "Rh", "Rh", "Rh", "Rh", "Rh", "Rh", "Rh", "Rh", "Rh", "Rh", "Rh", "Rh", "Rh", "Rh", "Rh", "Rh", "Rh", "Rh", "Rh", "Rh", "Rh", "Rh", "Rh"], "cell": [[7.5994, 0.0, 0.0], [0.0, 8.496387, -0.0], [1.89985, 0.849639, 19.427952]], "positions": [[7.596911, 0.836506, 15.005157], [1.896369, 2.531126, 16.192965], [7.596736, 4.255372, 16.850908], [7.596202, 1.684321, 17.705224], [1.896916, 3.423591, 18.623136], [9.496201, 0.852896, 19.439225], [1.896686, 1.680757, 0.827361], [3.796801, 3.420027, 1.745274], [3.796267, 0.848975, 2.59959], [1.897233, 2.573221, 3.257532], [1.896242, 8.516035, 4.44534], [1.897138, 2.530826, 13.818688], [3.796963, 4.25387, 13.189652], [7.596602, 1.695828, 12.287103], [1.897002, 3.428411, 11.379844], [1.896753, 0.853775, 10.612865], [7.596351, 2.552174, 9.725249], [1.896849, 4.250572, 8.837632], [1.896601, 1.675936, 8.070653], [3.7964, 3.408519, 7.163394], [7.59604, 0.850477, 6.260846], [1.896464, 2.573521, 5.631809], [1.897361, 5.0847, 15.005157], [3.796219, 6.77932, 16.192965], [1.897186, 8.503566, 16.850908], [1.896652, 5.932514, 17.705224], [3.796766, 7.671784, 18.623136], [3.796651, 5.10109, 19.439225], [3.796536, 5.928951, 0.827361], [5.696651, 7.668221, 1.745274], [5.696117, 5.097169, 2.59959], [3.797083, 6.821415, 3.257532], [3.796092, 4.267841, 4.44534], [3.796988, 6.77902, 13.818688], [5.696813, 8.502064, 13.189652], [1.897052, 5.944022, 12.287103], [3.796852, 7.676605, 11.379844], [3.796603, 5.101969, 10.612865], [1.896801, 6.800368, 9.725249], [3.796699, 8.498766, 8.837632], [3.796451, 5.92413, 8.070653], [5.69625, 7.656713, 7.163394], [1.89649, 5.098671, 6.260846], [3.796314, 6.821715, 5.631809], [3.797211, 0.836506, 15.005157], [5.696069, 2.531126, 16.192965], [3.797036, 4.255372, 16.850908], [3.796502, 1.684321, 17.705224], [5.696616, 3.423591, 18.623136], [5.696501, 0.852896, 19.439225], [5.696386, 1.680757, 0.827361], [7.596501, 3.420027, 1.745274], [7.595967, 0.848975, 2.59959], [5.696933, 2.573221, 3.257532], [5.695942, 8.516035, 4.44534], [5.696838, 2.530826, 13.818688], [7.596663, 4.25387, 13.189652], [3.796902, 1.695828, 12.287103], [5.696702, 3.428411, 11.379844], [5.696453, 0.853775, 10.612865], [3.796651, 2.552174, 9.725249], [5.696549, 4.250572, 8.837632], [5.696301, 1.675936, 8.070653], [7.5961, 3.408519, 7.163394], [3.79634, 0.850477, 6.260846], [5.696164, 2.573521, 5.631809], [5.697061, 5.0847, 15.005157], [7.595919, 6.77932, 16.192965], [5.696886, 8.503566, 16.850908], [5.696352, 5.932514, 17.705224], [7.596466, 7.671784, 18.623136], [7.596351, 5.10109, 19.439225], [7.596236, 5.928951, 0.827361], [1.896951, 7.668221, 1.745274], [1.896417, 5.097169, 2.59959], [7.596783, 6.821415, 3.257532], [7.595792, 4.267841, 4.44534], [7.596688, 6.77902, 13.818688], [1.897113, 8.502064, 13.189652], [5.696752, 5.944022, 12.287103], [7.596552, 7.676605, 11.379844], [7.596303, 5.101969, 10.612865], [5.696501, 6.800368, 9.725249], [7.596399, 8.498766, 8.837632], [7.596151, 5.92413, 8.070653], [1.89655, 7.656713, 7.163394], [5.69619, 5.098671, 6.260846], [7.596014, 6.821715, 5.631809]]}, "relaxed_by_dft_angstrom": {"symbols": ["Rh", "Rh", "Rh", "Rh", "Rh", "Rh", "Rh", "Rh", "Rh", "Rh", "Rh", "Rh", "Rh", "Rh", "Rh", "Rh", "Rh", "Rh", "Rh", "Rh", "Rh", "Rh", "Rh", "Rh", "Rh", "Rh", "Rh", "Rh", "Rh", "Rh", "Rh", "Rh", "Rh", "Rh", "Rh", "Rh", "Rh", "Rh", "Rh", "Rh", "Rh", "Rh", "Rh", "Rh", "Rh", "Rh", "Rh", "Rh", "Rh", "Rh", "Rh", "Rh", "Rh", "Rh", "Rh", "Rh", "Rh", "Rh", "Rh", "Rh", "Rh", "Rh", "Rh", "Rh", "Rh", "Rh", "Rh", "Rh", "Rh", "Rh", "Rh", "Rh", "Rh", "Rh", "Rh", "Rh", "Rh", "Rh", "Rh", "Rh", "Rh", "Rh", "Rh", "Rh", "Rh", "Rh", "Rh", "Rh"], "cell": [[7.5994, 0.0, 0.0], [0.0, 8.496387, 0.0], [1.89985, 0.849639, 19.427952]], "positions": [[7.595962, 0.841296, 15.005958], [1.896758, 2.525566, 16.189626], [7.596158, 4.248913, 16.848943], [7.596286, 1.689015, 17.716174], [1.896842, 3.413995, 18.619415], [9.496201, 0.852897, 19.439225], [1.896761, 1.690352, 0.831082], [3.796716, 3.415333, 1.734323], [3.796845, 0.855435, 2.601555], [1.896845, 2.578782, 3.260871], [1.89719, 8.511245, 4.444539], [1.896626, 2.529513, 13.820144], [3.796508, 4.249525, 13.188499], [7.596105, 1.703137, 12.272318], [1.896562, 3.425291, 11.381947], [1.896592, 0.853884, 10.609467], [7.596351, 2.552174, 9.725249], [1.89701, 4.250464, 8.84103], [1.89704, 1.679057, 8.068551], [3.796898, 3.40121, 7.178179], [7.596494, 0.854823, 6.261998], [1.896976, 2.574835, 5.630353], [1.896412, 5.08949, 15.005958], [3.796608, 6.773759, 16.189626], [1.896608, 8.497106, 16.848943], [1.896736, 5.937208, 17.716174], [3.796692, 7.662189, 18.619415], [3.796651, 5.10109, 19.439225], [3.796611, 5.938546, 0.831082], [5.696566, 7.663527, 1.734323], [5.696695, 5.103628, 2.601555], [3.796695, 6.826975, 3.260871], [3.79704, 4.263051, 4.444539], [3.796476, 6.777706, 13.820144], [5.696358, 8.497718, 13.188499], [1.896555, 5.951331, 12.272318], [3.796412, 7.673484, 11.381947], [3.796442, 5.102077, 10.609467], [1.896801, 6.800367, 9.725249], [3.79686, 8.498657, 8.84103], [3.79689, 5.92725, 8.068551], [5.696748, 7.649404, 7.178179], [1.896944, 5.103017, 6.261998], [3.796826, 6.823028, 5.630353], [3.796262, 0.841296, 15.005958], [5.696458, 2.525566, 16.189626], [3.796458, 4.248913, 16.848943], [3.796586, 1.689015, 17.716174], [5.696542, 3.413995, 18.619415], [5.696501, 0.852897, 19.439225], [5.696461, 1.690352, 0.831082], [7.596416, 3.415333, 1.734323], [7.596545, 0.855435, 2.601555], [5.696545, 2.578782, 3.260871], [5.69689, 8.511245, 4.444539], [5.696326, 2.529513, 13.820144], [7.596208, 4.249525, 13.188499], [3.796405, 1.703137, 12.272318], [5.696262, 3.425291, 11.381947], [5.696292, 0.853884, 10.609467], [3.796651, 2.552174, 9.725249], [5.69671, 4.250464, 8.84103], [5.69674, 1.679057, 8.068551], [7.596598, 3.40121, 7.178179], [3.796794, 0.854823, 6.261998], [5.696676, 2.574835, 5.630353], [5.696112, 5.08949, 15.005958], [7.596308, 6.773759, 16.189626], [5.696308, 8.497106, 16.848943], [5.696436, 5.937208, 17.716174], [7.596392, 7.662189, 18.619415], [7.596351, 5.10109, 19.439225], [7.596311, 5.938546, 0.831082], [1.896866, 7.663527, 1.734323], [1.896995, 5.103628, 2.601555], [7.596395, 6.826975, 3.260871], [7.59674, 4.263051, 4.444539], [7.596176, 6.777706, 13.820144], [1.896658, 8.497718, 13.188499], [5.696255, 5.951331, 12.272318], [7.596112, 7.673484, 11.381947], [7.596142, 5.102077, 10.609467], [5.696501, 6.800367, 9.725249], [7.59656, 8.498657, 8.84103], [7.59659, 5.92725, 8.068551], [1.897048, 7.649404, 7.178179], [5.696644, 5.103017, 6.261998], [7.596526, 6.823028, 5.630353]]}}, {"cell": "Σ5(210) tilt boundary with one Mg", "site": "in place of one Rh, 0.0 Å from site 2, 12 neighbours at 2.81–2.85 Å and the next at 3.80", "energy_from_the_grain_eV": -0.472, "k_mesh": [4, 4, 2], "energy_eV": -560044.4139855271, "stress_GPa": [[1.9754, -0.002, 0.0081], [-0.002, 2.4791, 0.0941], [0.0081, 0.0941, -1.3113]], "total_site_moment_bohr_magnetons": 0.0, "start_made_by": "relaxation in the learned potential PET-OMat", "start_angstrom": {"symbols": ["Rh", "Rh", "Rh", "Rh", "Rh", "Rh", "Rh", "Rh", "Rh", "Rh", "Rh", "Rh", "Rh", "Rh", "Rh", "Rh", "Rh", "Rh", "Rh", "Rh", "Rh", "Rh", "Mg", "Rh", "Rh", "Rh", "Rh", "Rh", "Rh", "Rh", "Rh", "Rh", "Rh", "Rh", "Rh", "Rh", "Rh", "Rh", "Rh", "Rh", "Rh", "Rh", "Rh", "Rh", "Rh", "Rh", "Rh", "Rh", "Rh", "Rh", "Rh", "Rh", "Rh", "Rh", "Rh", "Rh", "Rh", "Rh", "Rh", "Rh", "Rh", "Rh", "Rh", "Rh", "Rh", "Rh", "Rh", "Rh", "Rh", "Rh", "Rh", "Rh", "Rh", "Rh", "Rh", "Rh", "Rh", "Rh", "Rh", "Rh", "Rh", "Rh", "Rh", "Rh", "Rh", "Rh", "Rh", "Rh"], "cell": [[7.5994, 0.0, 0.0], [0.0, 8.496387, 0.0], [1.89985, 0.849639, 19.427952]], "positions": [[7.584377, 0.853289, 15.011974], [1.897997, 2.509059, 16.195021], [7.587083, 4.238667, 16.90944], [7.599152, 1.683962, 17.720527], [1.89813, 3.423661, 18.616075], [9.497952, 0.854644, 19.447485], [1.899075, 1.695107, 0.837897], [3.798134, 3.422414, 1.753729], [3.798181, 0.862008, 2.621387], [1.895308, 2.581236, 3.267971], [1.89638, 8.515142, 4.455744], [1.895189, 2.510588, 13.821909], [3.806747, 4.237626, 13.137935], [7.594896, 1.695587, 12.279409], [1.89524, 3.434379, 11.397902], [1.895363, 0.855333, 10.613773], [7.593373, 2.555925, 9.729815], [1.895789, 4.253265, 8.846268], [1.895649, 1.684634, 8.073477], [3.79484, 3.404504, 7.181243], [7.593649, 0.859461, 6.265487], [1.895313, 2.577987, 5.636007], [1.897247, 5.099545, 15.01367], [3.835862, 6.785499, 16.191843], [1.898058, 8.470349, 16.857725], [1.898011, 5.961827, 17.718659], [3.796514, 7.66322, 18.635658], [3.794949, 5.108143, 19.459575], [3.798077, 5.941476, 0.84425], [5.697563, 7.67065, 1.748767], [5.697397, 5.108671, 2.619596], [3.798531, 6.831638, 3.268933], [3.795544, 4.265782, 4.456303], [3.832279, 6.78396, 13.825801], [5.695551, 8.514917, 13.162802], [1.895569, 5.973854, 12.2795], [3.792755, 7.674489, 11.377492], [3.790668, 5.108021, 10.602276], [1.895406, 6.810752, 9.712065], [3.79662, 8.504368, 8.839279], [3.795985, 5.931223, 8.066038], [5.696356, 7.652233, 7.178997], [1.895751, 5.106971, 6.266778], [3.794576, 6.827974, 5.633539], [3.806837, 0.851754, 15.012079], [5.697508, 2.532175, 16.197173], [3.807933, 4.238713, 16.909787], [3.797127, 1.684179, 17.721021], [5.698156, 3.405481, 18.648727], [5.698065, 0.855598, 19.467089], [5.697038, 1.694996, 0.837239], [7.598259, 3.418426, 1.741861], [7.59833, 0.861494, 2.608158], [5.70122, 2.580963, 3.266785], [5.696905, 8.515486, 4.451125], [5.694975, 2.534488, 13.823087], [7.583032, 4.237825, 13.139622], [3.796046, 1.695389, 12.279301], [5.694929, 3.416086, 11.362976], [5.695048, 0.854199, 10.595861], [3.79649, 2.555788, 9.729895], [5.695325, 4.255789, 8.835895], [5.695204, 1.682986, 8.064375], [7.596863, 3.40466, 7.181637], [3.797495, 0.859666, 6.265431], [5.695525, 2.581778, 5.633277], [5.694138, 5.081764, 15.009193], [7.559684, 6.785834, 16.190905], [5.697663, 8.515455, 16.889423], [5.698256, 5.934554, 17.739482], [7.599748, 7.662925, 18.635049], [7.601367, 5.108242, 19.459587], [7.597641, 5.949047, 0.853636], [1.899074, 7.670397, 1.749026], [1.899381, 5.108851, 2.619363], [7.597699, 6.832558, 3.266835], [7.597354, 4.264569, 4.454144], [7.557432, 6.783842, 13.825689], [1.895404, 8.469027, 13.195256], [5.695249, 5.948315, 12.25815], [7.597191, 7.674344, 11.377519], [7.599109, 5.107873, 10.602629], [5.694902, 6.802481, 9.723845], [7.594288, 8.504295, 8.839568], [7.594675, 5.930705, 8.067003], [1.8957, 7.653958, 7.182253], [5.695897, 5.108517, 6.263947], [7.596163, 6.827924, 5.632086]]}, "relaxed_by_dft_angstrom": {"symbols": ["Rh", "Rh", "Rh", "Rh", "Rh", "Rh", "Rh", "Rh", "Rh", "Rh", "Rh", "Rh", "Rh", "Rh", "Rh", "Rh", "Rh", "Rh", "Rh", "Rh", "Rh", "Rh", "Mg", "Rh", "Rh", "Rh", "Rh", "Rh", "Rh", "Rh", "Rh", "Rh", "Rh", "Rh", "Rh", "Rh", "Rh", "Rh", "Rh", "Rh", "Rh", "Rh", "Rh", "Rh", "Rh", "Rh", "Rh", "Rh", "Rh", "Rh", "Rh", "Rh", "Rh", "Rh", "Rh", "Rh", "Rh", "Rh", "Rh", "Rh", "Rh", "Rh", "Rh", "Rh", "Rh", "Rh", "Rh", "Rh", "Rh", "Rh", "Rh", "Rh", "Rh", "Rh", "Rh", "Rh", "Rh", "Rh", "Rh", "Rh", "Rh", "Rh", "Rh", "Rh", "Rh", "Rh", "Rh", "Rh"], "cell": [[7.5994, 0.0, 0.0], [0.0, 8.496387, 0.0], [1.89985, 0.849639, 19.427952]], "positions": [[7.589649, 0.854714, 15.010846], [1.897629, 2.512911, 16.196139], [7.580333, 4.239932, 16.913802], [7.597559, 1.68399, 17.718636], [1.897568, 3.427892, 18.616318], [9.497025, 0.853341, 19.449917], [1.896173, 1.692059, 0.836438], [3.797916, 3.42327, 1.754813], [3.797385, 0.861344, 2.621385], [1.895404, 2.579523, 3.267912], [1.896583, 8.517334, 4.455951], [1.896109, 2.508552, 13.821433], [3.813386, 4.238875, 13.136931], [7.593503, 1.69535, 12.280565], [1.89607, 3.437209, 11.398074], [1.895709, 0.853483, 10.612016], [7.596544, 2.554663, 9.731448], [1.89654, 4.253745, 8.844763], [1.896443, 1.684784, 8.072863], [3.793588, 3.405506, 7.180853], [7.593009, 0.860607, 6.262685], [1.895845, 2.579104, 5.635689], [1.89691, 5.086711, 15.010466], [3.835955, 6.788178, 16.195458], [1.897359, 8.468615, 16.855314], [1.897453, 5.957863, 17.703368], [3.794499, 7.665497, 18.636987], [3.793006, 5.107682, 19.460567], [3.797776, 5.939114, 0.842044], [5.697181, 7.669618, 1.750053], [5.696407, 5.107534, 2.621491], [3.797622, 6.830161, 3.269544], [3.794751, 4.265962, 4.457267], [3.835418, 6.791549, 13.8268], [5.695865, 8.518351, 13.168923], [1.8961, 5.968497, 12.297473], [3.792677, 7.675116, 11.375451], [3.790381, 5.108555, 10.602917], [1.89621, 6.80798, 9.710671], [3.796885, 8.503973, 8.837177], [3.797408, 5.931592, 8.065163], [5.696414, 7.653619, 7.177975], [1.896257, 5.106888, 6.263874], [3.79495, 6.830224, 5.633885], [3.802917, 0.854651, 15.010344], [5.69726, 2.531514, 16.198078], [3.813711, 4.240129, 16.914002], [3.796883, 1.683929, 17.718815], [5.697207, 3.40768, 18.653658], [5.697266, 0.853174, 19.463827], [5.698454, 1.691998, 0.835461], [7.596723, 3.416879, 1.74384], [7.597444, 0.85892, 2.609588], [5.700209, 2.57664, 3.268082], [5.697036, 8.515946, 4.453353], [5.695251, 2.535783, 13.823228], [7.578199, 4.238966, 13.137002], [3.7978, 1.695089, 12.280729], [5.695501, 3.416262, 11.357073], [5.695666, 0.853045, 10.597134], [3.794888, 2.55444, 9.731819], [5.695398, 4.25769, 8.833202], [5.695693, 1.682711, 8.064889], [7.598159, 3.406083, 7.181231], [3.799037, 0.860064, 6.262188], [5.695919, 2.585288, 5.634256], [5.696203, 5.085481, 15.009495], [7.558938, 6.788688, 16.195225], [5.697132, 8.517353, 16.881285], [5.69732, 5.9328, 17.741912], [7.599954, 7.665651, 18.637227], [7.60158, 5.10791, 19.460753], [7.596763, 5.944629, 0.854398], [1.898039, 7.669474, 1.749825], [1.898678, 5.107984, 2.617804], [7.597687, 6.829185, 3.268911], [7.598402, 4.265886, 4.454155], [7.555765, 6.791065, 13.826674], [1.895999, 8.465185, 13.192129], [5.695361, 5.943956, 12.260473], [7.598581, 7.675299, 11.375721], [7.60072, 5.108749, 10.602749], [5.695559, 6.799553, 9.72699], [7.594905, 8.503924, 8.837735], [7.594315, 5.929995, 8.067251], [1.895529, 7.656357, 7.179455], [5.695767, 5.108929, 6.259293], [7.596142, 6.831036, 5.633403]]}}, {"cell": "Σ5(210) tilt boundary with one Mg", "site": "in place of one Rh, 0.3 Å from site 3, 11 neighbours at 2.64–2.97 Å and the next at 3.39", "energy_from_the_grain_eV": -0.373, "k_mesh": [4, 4, 2], "energy_eV": -560044.3202970539, "stress_GPa": [[2.1022, -0.0035, 0.0023], [-0.0035, 2.548, -0.0919], [0.0023, -0.0919, -0.6818]], "total_site_moment_bohr_magnetons": 0.0, "start_made_by": "relaxation in the learned potential PET-OMat", "start_angstrom": {"symbols": ["Rh", "Rh", "Rh", "Rh", "Rh", "Rh", "Rh", "Rh", "Rh", "Rh", "Rh", "Rh", "Rh", "Rh", "Rh", "Rh", "Rh", "Rh", "Rh", "Rh", "Rh", "Rh", "Rh", "Rh", "Rh", "Rh", "Rh", "Rh", "Rh", "Rh", "Rh", "Rh", "Rh", "Rh", "Rh", "Rh", "Rh", "Rh", "Rh", "Rh", "Rh", "Rh", "Rh", "Rh", "Rh", "Rh", "Rh", "Rh", "Rh", "Rh", "Rh", "Rh", "Rh", "Rh", "Rh", "Rh", "Mg", "Rh", "Rh", "Rh", "Rh", "Rh", "Rh", "Rh", "Rh", "Rh", "Rh", "Rh", "Rh", "Rh", "Rh", "Rh", "Rh", "Rh", "Rh", "Rh", "Rh", "Rh", "Rh", "Rh", "Rh", "Rh", "Rh", "Rh", "Rh", "Rh", "Rh", "Rh"], "cell": [[7.5994, 0.0, 0.0], [0.0, 8.496387, 0.0], [1.89985, 0.849639, 19.427952]], "positions": [[7.59519, 0.897498, 14.996224], [1.889519, 2.635519, 16.175601], [7.596591, 4.321891, 16.843786], [7.597276, 1.769359, 17.717617], [1.89376, 3.486354, 18.632012], [9.49665, 0.928419, 19.438466], [1.897752, 1.763296, 0.836787], [3.798367, 3.485042, 1.74433], [3.797697, 0.921145, 2.607218], [1.897528, 2.65308, 3.261264], [1.89633, 8.520757, 4.437047], [1.974462, 2.418079, 13.817527], [3.795389, 4.199762, 13.178519], [7.59568, 1.642164, 12.288216], [1.887947, 3.362881, 11.394273], [1.890027, 0.781772, 10.608051], [7.595297, 2.495931, 9.739895], [1.895067, 4.194076, 8.845717], [1.899413, 1.62695, 8.077679], [3.796333, 3.35377, 7.173603], [7.595578, 0.810932, 6.268709], [1.894125, 2.516416, 5.628607], [1.98241, 5.155997, 15.046087], [3.797184, 6.868008, 16.204095], [1.89525, 8.576153, 16.852206], [1.892361, 6.011847, 17.73001], [3.797696, 7.74188, 18.633153], [3.797852, 5.17633, 19.451954], [3.79684, 6.012794, 0.841849], [5.698407, 7.731583, 1.735564], [5.698248, 5.169571, 2.610098], [3.798599, 6.906518, 3.260815], [3.796476, 4.271941, 4.433352], [3.796149, 6.710243, 13.805611], [5.691937, 8.436767, 13.181722], [1.876898, 5.888355, 12.277612], [3.7954, 7.609354, 11.378731], [3.795903, 5.038411, 10.613979], [1.893135, 6.735622, 9.722409], [3.796038, 8.439087, 8.838294], [3.795934, 5.870183, 8.074881], [5.693593, 7.601202, 7.175001], [1.898518, 5.057413, 6.261193], [3.795717, 6.763162, 5.62621], [3.79566, 0.789418, 15.007392], [5.70448, 2.634874, 16.175488], [3.797147, 4.316013, 16.89804], [3.797261, 1.764475, 17.711293], [5.701504, 3.486422, 18.631679], [5.698081, 0.928634, 19.43862], [5.697317, 1.762125, 0.839679], [7.597131, 3.485392, 1.74421], [7.598002, 0.920772, 2.60694], [5.69783, 2.653787, 3.262034], [5.697148, 8.519777, 4.434849], [5.61816, 2.418622, 13.817552], [7.5964, 4.140846, 13.471182], [3.796128, 1.639498, 12.224804], [5.702003, 3.362534, 11.393528], [5.701239, 0.781515, 10.607707], [3.795701, 2.495669, 9.713575], [5.697145, 4.194245, 8.845391], [5.692442, 1.6269, 8.077611], [7.596088, 3.351157, 7.184489], [3.796015, 0.810417, 6.262359], [5.697457, 2.515922, 5.628973], [5.608251, 5.15511, 15.044767], [7.597201, 6.845958, 16.180557], [5.698968, 8.576038, 16.852743], [5.702829, 6.011852, 17.729827], [7.597037, 7.73928, 18.621122], [7.597189, 5.178572, 19.447751], [7.597842, 6.011894, 0.840811], [1.897411, 7.734249, 1.741786], [1.897704, 5.170044, 2.611523], [7.596417, 6.906675, 3.263383], [7.596587, 4.270307, 4.437369], [7.5958, 6.771824, 13.824866], [1.900381, 8.437091, 13.181681], [5.715046, 5.888247, 12.277517], [7.594958, 7.591412, 11.379834], [7.595187, 5.031366, 10.621136], [5.698302, 6.735578, 9.722452], [7.595728, 8.439034, 8.835867], [7.595772, 5.874552, 8.061519], [1.899081, 7.601202, 7.175126], [5.693377, 5.057379, 6.260952], [7.595464, 6.763238, 5.631031]]}, "relaxed_by_dft_angstrom": {"symbols": ["Rh", "Rh", "Rh", "Rh", "Rh", "Rh", "Rh", "Rh", "Rh", "Rh", "Rh", "Rh", "Rh", "Rh", "Rh", "Rh", "Rh", "Rh", "Rh", "Rh", "Rh", "Rh", "Rh", "Rh", "Rh", "Rh", "Rh", "Rh", "Rh", "Rh", "Rh", "Rh", "Rh", "Rh", "Rh", "Rh", "Rh", "Rh", "Rh", "Rh", "Rh", "Rh", "Rh", "Rh", "Rh", "Rh", "Rh", "Rh", "Rh", "Rh", "Rh", "Rh", "Rh", "Rh", "Rh", "Rh", "Mg", "Rh", "Rh", "Rh", "Rh", "Rh", "Rh", "Rh", "Rh", "Rh", "Rh", "Rh", "Rh", "Rh", "Rh", "Rh", "Rh", "Rh", "Rh", "Rh", "Rh", "Rh", "Rh", "Rh", "Rh", "Rh", "Rh", "Rh", "Rh", "Rh", "Rh", "Rh"], "cell": [[7.5994, 0.0, 0.0], [0.0, 8.496387, 0.0], [1.89985, 0.849639, 19.427952]], "positions": [[7.596318, 0.907927, 14.999415], [1.883527, 2.638611, 16.176438], [7.596772, 4.333653, 16.847943], [7.596669, 1.776428, 17.721455], [1.895296, 3.495246, 18.62949], [9.496242, 0.933323, 19.437037], [1.897281, 1.768039, 0.83636], [3.796868, 3.492489, 1.744613], [3.797464, 0.927232, 2.606458], [1.896162, 2.662253, 3.260862], [1.896569, 8.524332, 4.433657], [1.975593, 2.411588, 13.815822], [3.795976, 4.198754, 13.185494], [7.595577, 1.636408, 12.289869], [1.88798, 3.356944, 11.394223], [1.889927, 0.774496, 10.611914], [7.595735, 2.490017, 9.7404], [1.894049, 4.186279, 8.84994], [1.899604, 1.618027, 8.08016], [3.796204, 3.350869, 7.172708], [7.596028, 0.803615, 6.26839], [1.895564, 2.507486, 5.626957], [1.983982, 5.153168, 15.048336], [3.797187, 6.877056, 16.201631], [1.890658, 8.58078, 16.848521], [1.894617, 6.017893, 17.726611], [3.797694, 7.750808, 18.629517], [3.797982, 5.180707, 19.447341], [3.795764, 6.018797, 0.84133], [5.698146, 7.740155, 1.739438], [5.69755, 5.176281, 2.609788], [3.796937, 6.914417, 3.260281], [3.796744, 4.275632, 4.429971], [3.795833, 6.713924, 13.806565], [5.693618, 8.433372, 13.190582], [1.878994, 5.881314, 12.286095], [3.795995, 7.610721, 11.378882], [3.795737, 5.03644, 10.617507], [1.894051, 6.729226, 9.722526], [3.796416, 8.428676, 8.836002], [3.79641, 5.858722, 8.082554], [5.69326, 7.597004, 7.172954], [1.898948, 5.050488, 6.261409], [3.796066, 6.752622, 5.624861], [3.796187, 0.795745, 15.014036], [5.711133, 2.638448, 16.176419], [3.797421, 4.319931, 16.880504], [3.797257, 1.769156, 17.705276], [5.699118, 3.494964, 18.629582], [5.697616, 0.933716, 19.437858], [5.697132, 1.768814, 0.837999], [7.597289, 3.493873, 1.74273], [7.597001, 0.928409, 2.605026], [5.698415, 2.665327, 3.261134], [5.697305, 8.523089, 4.432371], [5.616087, 2.411927, 13.81589], [7.596006, 4.146621, 13.462714], [3.795911, 1.631164, 12.230227], [5.703696, 3.357084, 11.393806], [5.70183, 0.774552, 10.611941], [3.79603, 2.488937, 9.708996], [5.698391, 4.186439, 8.849403], [5.692866, 1.618357, 8.080348], [7.596109, 3.346598, 7.183573], [3.796326, 0.802757, 6.257858], [5.696948, 2.505768, 5.626999], [5.608364, 5.152255, 15.046378], [7.597372, 6.858192, 16.181133], [5.703558, 8.580309, 16.84859], [5.699645, 6.017669, 17.725643], [7.596471, 7.745956, 18.622528], [7.596109, 5.184838, 19.447045], [7.598209, 6.016895, 0.838606], [1.896349, 7.74195, 1.742125], [1.897113, 5.176296, 2.611138], [7.59743, 6.916671, 3.262643], [7.597009, 4.275643, 4.433774], [7.595074, 6.763769, 13.824504], [1.898248, 8.433125, 13.19044], [5.712716, 5.881029, 12.28603], [7.595575, 7.580083, 11.380924], [7.595797, 5.02236, 10.628308], [5.698004, 6.728961, 9.722872], [7.595726, 8.429682, 8.836559], [7.595736, 5.867127, 8.058265], [1.899123, 7.596853, 7.173513], [5.693789, 5.050082, 6.260781], [7.595909, 6.753792, 5.628195]]}}, {"cell": "Σ5(210) tilt boundary with one Mg", "site": "in place of one Rh, 0.3 Å from site 3, 11 neighbours at 2.65–3.01 Å and the next at 3.36", "energy_from_the_grain_eV": -0.317, "k_mesh": [4, 4, 2], "energy_eV": -560044.264216839, "stress_GPa": [[2.1286, -0.0028, 0.0025], [-0.0028, 2.4981, 0.3753], [0.0025, 0.3753, -0.6698]], "total_site_moment_bohr_magnetons": 0.0, "start_made_by": "relaxation in the learned potential PET-OMat", "start_angstrom": {"symbols": ["Rh", "Rh", "Rh", "Rh", "Rh", "Rh", "Rh", "Rh", "Rh", "Rh", "Rh", "Rh", "Rh", "Rh", "Rh", "Rh", "Rh", "Rh", "Rh", "Rh", "Rh", "Rh", "Rh", "Rh", "Rh", "Rh", "Rh", "Rh", "Rh", "Rh", "Rh", "Rh", "Rh", "Rh", "Rh", "Rh", "Rh", "Rh", "Rh", "Rh", "Rh", "Rh", "Rh", "Rh", "Rh", "Rh", "Rh", "Rh", "Rh", "Rh", "Rh", "Rh", "Mg", "Rh", "Rh", "Rh", "Rh", "Rh", "Rh", "Rh", "Rh", "Rh", "Rh", "Rh", "Rh", "Rh", "Rh", "Rh", "Rh", "Rh", "Rh", "Rh", "Rh", "Rh", "Rh", "Rh", "Rh", "Rh", "Rh", "Rh", "Rh", "Rh", "Rh", "Rh", "Rh", "Rh", "Rh", "Rh"], "cell": [[7.5994, 0.0, 0.0], [0.0, 8.496387, 0.0], [1.89985, 0.849639, 19.427952]], "positions": [[7.593406, 0.852606, 14.991781], [1.897098, 2.616039, 16.189675], [7.591275, 4.320307, 16.860286], [7.600393, 1.764167, 17.720934], [1.897399, 3.492833, 18.637912], [9.496985, 0.937803, 19.44559], [1.887786, 1.770326, 0.841603], [3.797993, 3.503332, 1.688055], [3.797002, 0.925361, 2.58623], [1.975678, 2.712281, 3.259013], [1.982106, 8.456985, 4.488164], [1.896428, 2.464508, 13.821244], [3.795466, 4.198367, 13.196711], [7.596267, 1.647733, 12.276348], [1.896249, 3.363487, 11.390415], [1.895692, 0.790311, 10.617643], [7.59561, 2.491317, 9.730189], [1.8956, 4.183966, 8.844611], [1.892777, 1.61683, 8.080287], [3.796269, 3.340536, 7.171954], [7.595683, 0.794783, 6.257464], [1.889058, 2.478366, 5.615487], [1.894937, 5.098889, 14.998329], [3.798884, 6.861266, 16.182602], [1.897225, 8.569389, 16.828797], [1.897279, 6.015385, 17.708], [3.79205, 7.750523, 18.619954], [3.792943, 5.192409, 19.433409], [3.797204, 6.022807, 0.825097], [5.722628, 7.753038, 1.744988], [5.69179, 5.185784, 2.590488], [3.797339, 6.918, 3.243497], [3.796998, 4.330393, 4.439533], [3.79708, 6.710983, 13.819441], [5.695607, 8.447443, 13.194087], [1.896684, 5.894177, 12.277574], [3.795388, 7.611652, 11.392098], [3.795433, 5.037591, 10.615807], [1.896825, 6.737211, 9.73233], [3.796297, 8.432784, 8.856406], [3.795949, 5.858609, 8.081606], [5.700889, 7.588539, 7.188514], [1.893722, 5.038566, 6.266927], [3.79615, 6.740153, 5.642797], [3.797648, 0.852658, 14.991727], [5.696978, 2.602974, 16.181475], [3.802233, 4.320116, 16.860223], [3.793977, 1.764457, 17.721082], [5.697275, 3.495757, 18.608809], [5.697322, 0.936601, 19.439609], [5.705933, 1.770471, 0.840674], [7.597424, 3.493812, 1.752402], [7.597569, 0.987381, 2.915069], [5.619187, 2.71118, 3.258651], [5.611325, 8.457585, 4.487431], [5.696162, 2.466199, 13.816168], [7.596735, 4.198774, 13.193157], [3.796015, 1.648629, 12.275771], [5.694894, 3.364138, 11.387721], [5.69603, 0.790589, 10.616858], [3.795695, 2.490686, 9.727652], [5.696663, 4.184156, 8.84375], [5.699743, 1.616738, 8.079899], [7.596283, 3.334318, 7.176265], [3.79625, 0.803892, 6.310493], [5.702592, 2.479287, 5.615572], [5.696403, 5.097208, 14.9929], [7.594845, 6.861662, 16.181841], [5.696715, 8.571481, 16.859524], [5.697284, 6.01636, 17.712149], [7.602416, 7.750287, 18.620195], [7.602058, 5.19251, 19.433208], [7.596963, 6.038022, 0.829533], [1.871731, 7.753106, 1.745313], [1.90429, 5.186067, 2.590119], [7.596827, 6.847357, 3.266922], [7.59589, 4.22515, 4.435411], [7.595068, 6.710966, 13.817383], [1.896875, 8.446844, 13.195056], [5.695826, 5.893795, 12.276068], [7.595483, 7.611415, 11.390795], [7.595829, 5.039104, 10.610721], [5.694739, 6.737134, 9.732463], [7.595874, 8.430929, 8.852722], [7.595824, 5.860103, 8.071498], [1.892592, 7.588506, 7.188585], [5.698445, 5.038885, 6.266979], [7.596001, 6.762289, 5.62323]]}, "relaxed_by_dft_angstrom": {"symbols": ["Rh", "Rh", "Rh", "Rh", "Rh", "Rh", "Rh", "Rh", "Rh", "Rh", "Rh", "Rh", "Rh", "Rh", "Rh", "Rh", "Rh", "Rh", "Rh", "Rh", "Rh", "Rh", "Rh", "Rh", "Rh", "Rh", "Rh", "Rh", "Rh", "Rh", "Rh", "Rh", "Rh", "Rh", "Rh", "Rh", "Rh", "Rh", "Rh", "Rh", "Rh", "Rh", "Rh", "Rh", "Rh", "Rh", "Rh", "Rh", "Rh", "Rh", "Rh", "Rh", "Mg", "Rh", "Rh", "Rh", "Rh", "Rh", "Rh", "Rh", "Rh", "Rh", "Rh", "Rh", "Rh", "Rh", "Rh", "Rh", "Rh", "Rh", "Rh", "Rh", "Rh", "Rh", "Rh", "Rh", "Rh", "Rh", "Rh", "Rh", "Rh", "Rh", "Rh", "Rh", "Rh", "Rh", "Rh", "Rh"], "cell": [[7.5994, 0.0, 0.0], [0.0, 8.496387, 0.0], [1.89985, 0.849639, 19.427952]], "positions": [[7.59403, 0.857595, 14.990623], [1.896589, 2.622223, 16.18924], [7.591463, 4.324686, 16.861593], [7.603886, 1.767314, 17.723641], [1.897181, 3.501275, 18.640701], [9.49662, 0.94504, 19.451624], [1.890498, 1.775544, 0.839184], [3.796967, 3.512894, 1.693275], [3.797183, 0.925963, 2.591029], [1.975174, 2.71703, 3.256259], [1.9805, 8.464598, 4.484767], [1.896081, 2.459861, 13.819917], [3.794551, 4.193439, 13.19495], [7.594845, 1.642647, 12.279027], [1.896426, 3.358743, 11.388841], [1.896405, 0.785213, 10.620492], [7.596237, 2.486582, 9.726049], [1.897133, 4.179504, 8.843495], [1.895446, 1.610081, 8.08055], [3.796328, 3.338614, 7.162568], [7.596036, 0.784588, 6.257009], [1.88324, 2.475516, 5.615683], [1.896058, 5.098976, 14.996914], [3.799738, 6.869485, 16.181205], [1.896819, 8.572903, 16.823091], [1.896964, 6.024157, 17.710571], [3.791124, 7.758416, 18.621896], [3.791437, 5.198838, 19.43545], [3.79666, 6.021759, 0.823014], [5.719875, 7.762956, 1.755353], [5.692754, 5.187324, 2.597143], [3.797038, 6.911473, 3.245473], [3.796884, 4.328147, 4.44519], [3.799038, 6.703912, 13.820622], [5.695362, 8.443181, 13.196927], [1.896094, 5.889967, 12.28181], [3.795929, 7.60707, 11.392392], [3.795387, 5.033143, 10.617533], [1.897328, 6.734801, 9.730067], [3.79662, 8.429487, 8.852568], [3.796581, 5.852879, 8.079683], [5.69925, 7.58445, 7.183389], [1.890445, 5.03501, 6.262404], [3.796649, 6.735428, 5.640149], [3.798152, 0.858987, 14.990691], [5.696997, 2.607699, 16.185118], [3.801642, 4.324767, 16.86161], [3.789183, 1.767972, 17.723487], [5.696669, 3.506004, 18.606816], [5.696515, 0.938105, 19.441213], [5.703165, 1.775723, 0.838743], [7.596704, 3.503399, 1.751922], [7.596517, 0.984046, 2.898318], [5.618859, 2.716694, 3.256256], [5.613333, 8.464666, 4.484694], [5.696278, 2.463174, 13.817451], [7.597735, 4.193892, 13.192706], [3.797267, 1.644231, 12.279337], [5.695919, 3.358914, 11.385671], [5.696006, 0.78542, 10.618078], [3.796125, 2.488351, 9.726384], [5.695981, 4.179721, 8.84294], [5.697588, 1.61016, 8.079597], [7.596288, 3.329574, 7.177923], [3.796671, 0.801096, 6.293287], [5.709738, 2.475703, 5.615711], [5.69664, 5.089908, 14.986346], [7.59369, 6.868214, 16.181326], [5.696489, 8.579565, 16.868683], [5.696562, 6.021601, 17.709883], [7.602328, 7.758287, 18.621999], [7.60198, 5.198829, 19.435457], [7.596784, 6.049447, 0.831198], [1.873722, 7.763117, 1.756533], [1.901146, 5.18776, 2.597222], [7.595903, 6.858306, 3.265192], [7.597081, 4.219327, 4.4389], [7.592963, 6.706111, 13.819098], [1.897335, 8.441336, 13.199725], [5.696262, 5.888867, 12.277805], [7.596101, 7.605796, 11.391059], [7.596676, 5.034214, 10.613684], [5.695355, 6.734418, 9.730309], [7.596242, 8.427093, 8.850164], [7.596158, 5.853949, 8.07277], [1.894139, 7.584793, 7.183459], [5.702954, 5.035003, 6.261794], [7.596738, 6.750457, 5.623026]]}}, {"cell": "clean Σ9(221) tilt boundary", "k_mesh": [4, 4, 2], "energy_eV": -615856.3910071611, "stress_GPa": [[0.2942, -0.0, -0.0], [-0.0, -0.4854, -0.0], [-0.0, -0.0, -0.7075]], "total_site_moment_bohr_magnetons": 0.0, "start_made_by": "relaxation in the learned potential PET-OMat", "start_angstrom": {"symbols": ["Rh", "Rh", "Rh", "Rh", "Rh", "Rh", "Rh", "Rh", "Rh", "Rh", "Rh", "Rh", "Rh", "Rh", "Rh", "Rh", "Rh", "Rh", "Rh", "Rh", "Rh", "Rh", "Rh", "Rh", "Rh", "Rh", "Rh", "Rh", "Rh", "Rh", "Rh", "Rh", "Rh", "Rh", "Rh", "Rh", "Rh", "Rh", "Rh", "Rh", "Rh", "Rh", "Rh", "Rh", "Rh", "Rh", "Rh", "Rh", "Rh", "Rh", "Rh", "Rh", "Rh", "Rh", "Rh", "Rh", "Rh", "Rh", "Rh", "Rh", "Rh", "Rh", "Rh", "Rh", "Rh", "Rh", "Rh", "Rh", "Rh", "Rh", "Rh", "Rh", "Rh", "Rh", "Rh", "Rh", "Rh", "Rh", "Rh", "Rh", "Rh", "Rh", "Rh", "Rh", "Rh", "Rh", "Rh", "Rh", "Rh", "Rh", "Rh", "Rh", "Rh", "Rh", "Rh", "Rh"], "cell": [[8.060381, -0.0, -0.0], [-0.0, 8.060381, -0.0], [0.0, 0.0, 20.782022]], "positions": [[3.3586, 7.579174, 16.051456], [4.701997, 1.852554, 16.621307], [3.3586, 4.03587, 17.299337], [4.701997, 6.291034, 17.965432], [3.3586, 0.482644, 18.555604], [4.701997, 2.700612, 19.188815], [3.3586, 4.92499, 19.835748], [4.701997, 7.198304, 20.455529], [0.671807, 1.362302, 0.320441], [2.015203, 3.58027, 0.953652], [0.671807, 5.832261, 1.543824], [2.015203, 0.027043, 2.209919], [0.671807, 2.21036, 2.887949], [2.015203, 4.54412, 3.4578], [0.671807, 6.694467, 4.010562], [2.015203, 2.664277, 5.107683], [2.015203, 5.428828, 15.498694], [3.3586, 1.398637, 14.401573], [2.015203, 3.548984, 13.848811], [3.3586, 5.882744, 13.27896], [2.015203, 8.066061, 12.600929], [3.3586, 2.260843, 11.934835], [2.015203, 4.512834, 11.344663], [3.3586, 6.730802, 10.711452], [2.015203, 0.8948, 10.064519], [3.3586, 3.168114, 9.444737], [2.015203, 5.392493, 8.797804], [3.3586, 7.61046, 8.164593], [2.015203, 1.80207, 7.574421], [3.3586, 4.057234, 6.908327], [2.015203, 6.240551, 6.230296], [3.3586, 0.51393, 5.660445], [6.045394, 7.579174, 16.051456], [7.388791, 1.852554, 16.621307], [6.045394, 4.03587, 17.299337], [7.388791, 6.291034, 17.965432], [6.045394, 0.482644, 18.555604], [7.388791, 2.700612, 19.188815], [6.045394, 4.92499, 19.835748], [7.388791, 7.198304, 20.455529], [3.3586, 1.362302, 0.320441], [4.701997, 3.58027, 0.953652], [3.3586, 5.832261, 1.543824], [4.701997, 0.027043, 2.209919], [3.3586, 2.21036, 2.887949], [4.701997, 4.54412, 3.4578], [3.3586, 6.694467, 4.010562], [4.701997, 2.664277, 5.107683], [4.701997, 5.428828, 15.498694], [6.045394, 1.398637, 14.401573], [4.701997, 3.548984, 13.848811], [6.045394, 5.882744, 13.27896], [4.701997, 8.066061, 12.600929], [6.045394, 2.260843, 11.934835], [4.701997, 4.512834, 11.344663], [6.045394, 6.730802, 10.711452], [4.701997, 0.8948, 10.064519], [6.045394, 3.168114, 9.444737], [4.701997, 5.392493, 8.797804], [6.045394, 7.61046, 8.164593], [4.701997, 1.80207, 7.574421], [6.045394, 4.057234, 6.908327], [4.701997, 6.240551, 6.230296], [6.045394, 0.51393, 5.660445], [0.671807, 7.579174, 16.051456], [2.015203, 1.852554, 16.621307], [0.671807, 4.03587, 17.299337], [2.015203, 6.291034, 17.965432], [0.671807, 0.482644, 18.555604], [2.015203, 2.700612, 19.188815], [0.671807, 4.92499, 19.835748], [2.015203, 7.198304, 20.455529], [6.045394, 1.362302, 0.320441], [7.388791, 3.58027, 0.953652], [6.045394, 5.832261, 1.543824], [7.388791, 0.027043, 2.209919], [6.045394, 2.21036, 2.887949], [7.388791, 4.54412, 3.4578], [6.045394, 6.694467, 4.010562], [7.388791, 2.664277, 5.107683], [7.388791, 5.428828, 15.498694], [0.671807, 1.398637, 14.401573], [7.388791, 3.548984, 13.848811], [0.671807, 5.882744, 13.27896], [7.388791, 8.066061, 12.600929], [0.671807, 2.260843, 11.934835], [7.388791, 4.512834, 11.344663], [0.671807, 6.730802, 10.711452], [7.388791, 0.8948, 10.064519], [0.671807, 3.168114, 9.444737], [7.388791, 5.392493, 8.797804], [0.671807, 7.61046, 8.164593], [7.388791, 1.80207, 7.574421], [0.671807, 4.057234, 6.908327], [7.388791, 6.240551, 6.230296], [0.671807, 0.51393, 5.660445]]}, "relaxed_by_dft_angstrom": {"symbols": ["Rh", "Rh", "Rh", "Rh", "Rh", "Rh", "Rh", "Rh", "Rh", "Rh", "Rh", "Rh", "Rh", "Rh", "Rh", "Rh", "Rh", "Rh", "Rh", "Rh", "Rh", "Rh", "Rh", "Rh", "Rh", "Rh", "Rh", "Rh", "Rh", "Rh", "Rh", "Rh", "Rh", "Rh", "Rh", "Rh", "Rh", "Rh", "Rh", "Rh", "Rh", "Rh", "Rh", "Rh", "Rh", "Rh", "Rh", "Rh", "Rh", "Rh", "Rh", "Rh", "Rh", "Rh", "Rh", "Rh", "Rh", "Rh", "Rh", "Rh", "Rh", "Rh", "Rh", "Rh", "Rh", "Rh", "Rh", "Rh", "Rh", "Rh", "Rh", "Rh", "Rh", "Rh", "Rh", "Rh", "Rh", "Rh", "Rh", "Rh", "Rh", "Rh", "Rh", "Rh", "Rh", "Rh", "Rh", "Rh", "Rh", "Rh", "Rh", "Rh", "Rh", "Rh", "Rh", "Rh"], "cell": [[8.060381, 0.0, 0.0], [0.0, 8.060381, 0.0], [0.0, 0.0, 20.782022]], "positions": [[3.3586, 7.581341, 16.048625], [4.701997, 1.863163, 16.630248], [3.3586, 4.046292, 17.308897], [4.701997, 6.29341, 17.966564], [3.3586, 0.483321, 18.555436], [4.701997, 2.701338, 19.191984], [3.3586, 4.923671, 19.841101], [4.701997, 7.199623, 20.450177], [0.671807, 1.361575, 0.317271], [2.015203, 3.579593, 0.95382], [0.671807, 5.829884, 1.542692], [2.015203, 0.016621, 2.200359], [0.671807, 2.199751, 2.879008], [2.015203, 4.541954, 3.460631], [0.671807, 6.699629, 4.013869], [2.015203, 2.669439, 5.104376], [2.015203, 5.423666, 15.495387], [3.3586, 1.393475, 14.40488], [2.015203, 3.551151, 13.851642], [3.3586, 5.893353, 13.270019], [2.015203, 8.076483, 12.59137], [3.3586, 2.26322, 11.933703], [2.015203, 4.513511, 11.344831], [3.3586, 6.731529, 10.708282], [2.015203, 0.893481, 10.059166], [3.3586, 3.169433, 9.45009], [2.015203, 5.391766, 8.800973], [3.3586, 7.609784, 8.164425], [2.015203, 1.799694, 7.575553], [3.3586, 4.046812, 6.917886], [2.015203, 6.229941, 6.239237], [3.3586, 0.511763, 5.657614], [6.045394, 7.581341, 16.048625], [7.388791, 1.863163, 16.630248], [6.045394, 4.046292, 17.308897], [7.388791, 6.29341, 17.966564], [6.045394, 0.483321, 18.555436], [7.388791, 2.701338, 19.191984], [6.045394, 4.923671, 19.841101], [7.388791, 7.199623, 20.450177], [3.3586, 1.361575, 0.317271], [4.701997, 3.579593, 0.95382], [3.3586, 5.829884, 1.542692], [4.701997, 0.016621, 2.200359], [3.3586, 2.199751, 2.879008], [4.701997, 4.541954, 3.460631], [3.3586, 6.699629, 4.013869], [4.701997, 2.669439, 5.104376], [4.701997, 5.423666, 15.495387], [6.045394, 1.393475, 14.40488], [4.701997, 3.551151, 13.851642], [6.045394, 5.893353, 13.270019], [4.701997, 8.076483, 12.59137], [6.045394, 2.26322, 11.933703], [4.701997, 4.513511, 11.344831], [6.045394, 6.731529, 10.708282], [4.701997, 0.893481, 10.059166], [6.045394, 3.169433, 9.45009], [4.701997, 5.391766, 8.800973], [6.045394, 7.609784, 8.164425], [4.701997, 1.799694, 7.575553], [6.045394, 4.046812, 6.917886], [4.701997, 6.229941, 6.239237], [6.045394, 0.511763, 5.657614], [0.671807, 7.581341, 16.048625], [2.015203, 1.863163, 16.630248], [0.671807, 4.046292, 17.308897], [2.015203, 6.29341, 17.966564], [0.671807, 0.483321, 18.555436], [2.015203, 2.701338, 19.191984], [0.671807, 4.923671, 19.841101], [2.015203, 7.199623, 20.450177], [6.045394, 1.361575, 0.317271], [7.388791, 3.579593, 0.95382], [6.045394, 5.829884, 1.542692], [7.388791, 0.016621, 2.200359], [6.045394, 2.199751, 2.879008], [7.388791, 4.541954, 3.460631], [6.045394, 6.699629, 4.013869], [7.388791, 2.669439, 5.104376], [7.388791, 5.423666, 15.495387], [0.671807, 1.393475, 14.40488], [7.388791, 3.551151, 13.851642], [0.671807, 5.893353, 13.270019], [7.388791, 8.076483, 12.59137], [0.671807, 2.26322, 11.933703], [7.388791, 4.513511, 11.344831], [0.671807, 6.731529, 10.708282], [7.388791, 0.893481, 10.059166], [0.671807, 3.169433, 9.45009], [7.388791, 5.391766, 8.800973], [0.671807, 7.609784, 8.164425], [7.388791, 1.799694, 7.575553], [0.671807, 4.046812, 6.917886], [7.388791, 6.229941, 6.239237], [0.671807, 0.511763, 5.657614]]}}, {"cell": "Σ9(221) tilt boundary with one Mg", "site": "in place of one Rh, 0.1 Å from site 3, with like sites only 2.69 Å apart, 12 neighbours at 2.65–3.16 Å and the next at 3.58", "energy_from_the_grain_eV": -0.105, "k_mesh": [4, 4, 2], "energy_eV": -611368.471433481, "stress_GPa": [[-0.1637, -0.0, -0.0], [-0.0, -0.7631, -0.4037], [-0.0, -0.4037, -1.1312]], "total_site_moment_bohr_magnetons": 0.0, "start_made_by": "relaxation in the learned potential PET-OMat", "start_angstrom": {"symbols": ["Rh", "Mg", "Rh", "Rh", "Rh", "Rh", "Rh", "Rh", "Rh", "Rh", "Rh", "Rh", "Rh", "Rh", "Rh", "Rh", "Rh", "Rh", "Rh", "Rh", "Rh", "Rh", "Rh", "Rh", "Rh", "Rh", "Rh", "Rh", "Rh", "Rh", "Rh", "Rh", "Rh", "Rh", "Rh", "Rh", "Rh", "Rh", "Rh", "Rh", "Rh", "Rh", "Rh", "Rh", "Rh", "Rh", "Rh", "Rh", "Rh", "Rh", "Rh", "Rh", "Rh", "Rh", "Rh", "Rh", "Rh", "Rh", "Rh", "Rh", "Rh", "Rh", "Rh", "Rh", "Rh", "Rh", "Rh", "Rh", "Rh", "Rh", "Rh", "Rh", "Rh", "Rh", "Rh", "Rh", "Rh", "Rh", "Rh", "Rh", "Rh", "Rh", "Rh", "Rh", "Rh", "Rh", "Rh", "Rh", "Rh", "Rh", "Rh", "Rh", "Rh", "Rh", "Rh", "Rh"], "cell": [[8.060381, 0.0, 0.0], [0.0, 8.060381, 0.0], [0.0, 0.0, 20.782022]], "positions": [[3.361862, 7.565759, 16.046785], [4.702941, 1.983017, 16.580598], [3.331177, 4.115081, 17.374347], [4.702941, 6.330644, 17.975777], [3.361877, 0.524605, 18.549544], [4.702941, 2.737254, 19.231049], [3.360401, 4.962973, 19.863285], [4.702941, 7.234624, 20.454611], [0.672751, 1.388346, 0.32458], [2.016532, 3.606753, 0.96238], [0.672751, 5.859797, 1.545779], [2.016568, 0.042109, 2.215441], [0.672751, 2.227116, 2.875693], [2.015539, 4.56083, 3.477712], [0.672751, 6.717811, 4.018036], [2.014423, 2.657871, 5.103701], [2.015689, 5.429033, 15.498711], [3.349825, 1.335724, 14.381494], [2.022421, 3.515926, 13.891687], [3.361106, 5.863249, 13.269852], [2.010553, 8.040964, 12.57147], [3.3594, 2.244896, 11.929055], [2.017199, 4.489866, 11.35322], [3.360948, 6.706989, 10.700175], [2.01495, 0.877927, 10.056967], [3.357987, 3.15422, 9.44771], [2.014477, 5.374404, 8.79992], [3.359089, 7.594379, 8.16643], [2.015517, 1.788384, 7.579106], [3.359787, 4.032044, 6.916654], [2.015855, 6.213425, 6.237068], [3.359111, 0.505894, 5.673503], [6.04402, 7.565759, 16.046785], [7.39615, 1.912176, 16.61174], [6.074706, 4.115081, 17.374347], [7.396456, 6.347514, 17.984407], [6.044006, 0.524605, 18.549544], [7.383108, 2.725406, 19.197347], [6.045482, 4.962973, 19.863285], [7.394916, 7.226128, 20.472579], [3.359013, 1.387164, 0.323856], [4.702941, 3.61135, 0.976747], [3.359445, 5.857656, 1.559554], [4.702941, 0.041517, 2.206211], [3.358428, 2.224314, 2.880495], [4.702941, 4.557643, 3.47277], [3.360705, 6.71971, 4.021154], [4.702941, 2.658522, 5.105311], [4.702941, 5.386583, 15.506841], [6.056057, 1.335724, 14.381494], [4.702941, 3.51785, 13.8377], [6.044776, 5.863249, 13.269852], [4.702941, 8.051358, 12.587981], [6.046482, 2.244896, 11.929055], [4.702941, 4.493311, 11.333781], [6.044934, 6.706989, 10.700175], [4.702941, 0.874875, 10.060368], [6.047896, 3.15422, 9.44771], [4.702941, 5.374723, 8.797866], [6.046794, 7.594379, 8.16643], [4.702941, 1.787064, 7.579251], [6.046096, 4.032044, 6.916654], [4.702941, 6.214687, 6.237485], [6.046771, 0.505894, 5.673503], [0.672751, 7.595427, 16.064697], [2.009733, 1.912176, 16.61174], [0.672751, 4.070766, 17.318709], [2.009426, 6.347514, 17.984407], [0.672751, 0.513442, 18.551604], [2.022774, 2.725406, 19.197347], [0.672751, 4.947449, 19.850374], [2.010966, 7.226128, 20.472579], [6.046869, 1.387164, 0.323856], [7.38935, 3.606753, 0.96238], [6.046438, 5.857656, 1.559554], [7.389315, 0.042109, 2.215441], [6.047454, 2.224314, 2.880495], [7.390343, 4.56083, 3.477712], [6.045177, 6.71971, 4.021154], [7.391459, 2.657871, 5.103701], [7.390194, 5.429033, 15.498711], [0.672751, 1.358343, 14.400736], [7.383462, 3.515926, 13.891687], [0.672751, 5.861175, 13.264452], [7.395329, 8.040964, 12.57147], [0.672751, 2.245764, 11.940931], [7.388683, 4.489866, 11.35322], [0.672751, 6.712003, 10.710409], [7.390933, 0.877927, 10.056967], [0.672751, 3.154828, 9.455863], [7.391405, 5.374404, 8.79992], [0.672751, 7.592129, 8.164614], [7.390365, 1.788384, 7.579106], [0.672751, 4.032782, 6.921075], [7.390027, 6.213425, 6.237068], [0.672751, 0.504105, 5.672541]]}, "relaxed_by_dft_angstrom": {"symbols": ["Rh", "Mg", "Rh", "Rh", "Rh", "Rh", "Rh", "Rh", "Rh", "Rh", "Rh", "Rh", "Rh", "Rh", "Rh", "Rh", "Rh", "Rh", "Rh", "Rh", "Rh", "Rh", "Rh", "Rh", "Rh", "Rh", "Rh", "Rh", "Rh", "Rh", "Rh", "Rh", "Rh", "Rh", "Rh", "Rh", "Rh", "Rh", "Rh", "Rh", "Rh", "Rh", "Rh", "Rh", "Rh", "Rh", "Rh", "Rh", "Rh", "Rh", "Rh", "Rh", "Rh", "Rh", "Rh", "Rh", "Rh", "Rh", "Rh", "Rh", "Rh", "Rh", "Rh", "Rh", "Rh", "Rh", "Rh", "Rh", "Rh", "Rh", "Rh", "Rh", "Rh", "Rh", "Rh", "Rh", "Rh", "Rh", "Rh", "Rh", "Rh", "Rh", "Rh", "Rh", "Rh", "Rh", "Rh", "Rh", "Rh", "Rh", "Rh", "Rh", "Rh", "Rh", "Rh", "Rh"], "cell": [[8.060381, 0.0, 0.0], [0.0, 8.060381, 0.0], [0.0, 0.0, 20.782022]], "positions": [[3.360231, 7.567222, 16.044936], [4.702941, 1.976703, 16.582208], [3.331677, 4.108494, 17.365748], [4.702941, 6.338088, 17.976122], [3.362362, 0.526557, 18.542945], [4.702941, 2.738459, 19.233234], [3.362655, 4.96109, 19.857432], [4.702941, 7.230962, 20.454158], [0.672751, 1.391693, 0.325421], [2.017813, 3.607691, 0.961158], [0.672751, 5.859151, 1.546481], [2.016329, 0.045341, 2.217257], [0.672751, 2.23011, 2.877691], [2.018033, 4.560708, 3.473599], [0.672751, 6.712754, 4.019161], [2.013885, 2.661383, 5.104812], [2.015055, 5.426186, 15.496543], [3.354129, 1.346268, 14.385713], [2.019074, 3.511416, 13.890096], [3.364679, 5.861633, 13.27154], [2.008272, 8.036021, 12.579713], [3.357423, 2.244216, 11.936446], [2.016186, 4.487119, 11.352881], [3.359925, 6.7066, 10.704128], [2.015436, 0.876041, 10.059966], [3.358835, 3.153107, 9.449096], [2.014914, 5.37518, 8.801298], [3.359419, 7.596382, 8.168677], [2.014794, 1.788209, 7.579933], [3.361119, 4.033972, 6.915275], [2.016711, 6.21624, 6.238624], [3.359366, 0.508795, 5.672292], [6.045651, 7.567222, 16.044936], [7.385773, 1.915569, 16.607618], [6.074206, 4.108494, 17.365748], [7.398366, 6.351276, 17.982308], [6.04352, 0.526557, 18.542945], [7.382727, 2.721682, 19.192342], [6.043228, 4.96109, 19.857432], [7.393312, 7.223489, 20.472724], [3.358827, 1.386312, 0.322186], [4.702941, 3.611332, 0.983757], [3.357414, 5.859114, 1.557536], [4.702941, 0.043114, 2.202278], [3.358195, 2.224379, 2.881037], [4.702941, 4.558923, 3.469974], [3.3616, 6.720903, 4.020239], [4.702941, 2.66075, 5.104715], [4.702941, 5.392368, 15.510539], [6.051753, 1.346268, 14.385713], [4.702941, 3.523743, 13.831664], [6.041204, 5.861633, 13.27154], [4.702941, 8.047104, 12.596643], [6.048459, 2.244216, 11.936446], [4.702941, 4.494753, 11.331857], [6.045958, 6.7066, 10.704128], [4.702941, 0.876357, 10.067234], [6.047047, 3.153107, 9.449096], [4.702941, 5.375481, 8.799196], [6.046464, 7.596382, 8.168677], [4.702941, 1.786438, 7.581775], [6.044764, 4.033972, 6.915275], [4.702941, 6.216715, 6.237306], [6.046516, 0.508795, 5.672292], [0.672751, 7.585643, 16.058763], [2.02011, 1.915569, 16.607618], [0.672751, 4.070361, 17.319187], [2.007517, 6.351276, 17.982308], [0.672751, 0.512636, 18.551453], [2.023155, 2.721682, 19.192342], [0.672751, 4.946087, 19.844596], [2.012571, 7.223489, 20.472724], [6.047055, 1.386312, 0.322186], [7.38807, 3.607691, 0.961158], [6.048468, 5.859114, 1.557536], [7.389553, 0.045341, 2.217257], [6.047688, 2.224379, 2.881037], [7.38785, 4.560708, 3.473599], [6.044283, 6.720903, 4.020239], [7.391997, 2.661383, 5.104812], [7.390828, 5.426186, 15.496543], [0.672751, 1.356471, 14.404857], [7.386808, 3.511416, 13.890096], [0.672751, 5.85251, 13.263277], [7.397611, 8.036021, 12.579713], [0.672751, 2.241211, 11.942397], [7.389697, 4.487119, 11.352881], [0.672751, 6.71054, 10.715811], [7.390447, 0.876041, 10.059966], [0.672751, 3.153611, 9.455306], [7.390968, 5.37518, 8.801298], [0.672751, 7.592221, 8.166654], [7.391088, 1.788209, 7.579933], [0.672751, 4.034934, 6.922187], [7.389172, 6.21624, 6.238624], [0.672751, 0.504629, 5.671034]]}}, {"cell": "Σ9(221) tilt boundary with one Mg", "site": "in place of one Rh, 0.2 Å from site 2, with like sites only 2.69 Å apart, 11 neighbours at 2.51–3.09 Å and the next at 3.57", "energy_from_the_grain_eV": -0.102, "k_mesh": [4, 4, 2], "energy_eV": -611368.4700174404, "stress_GPa": [[0.0584, -0.0, -0.0], [-0.0, -1.0757, 0.2192], [-0.0, 0.2192, -1.0424]], "total_site_moment_bohr_magnetons": 0.0, "start_made_by": "relaxation in the learned potential PET-OMat", "start_angstrom": {"symbols": ["Rh", "Rh", "Rh", "Rh", "Rh", "Rh", "Rh", "Rh", "Rh", "Rh", "Rh", "Rh", "Rh", "Rh", "Rh", "Rh", "Rh", "Rh", "Rh", "Rh", "Rh", "Rh", "Rh", "Rh", "Rh", "Rh", "Rh", "Rh", "Rh", "Rh", "Rh", "Rh", "Rh", "Rh", "Rh", "Rh", "Rh", "Rh", "Rh", "Rh", "Rh", "Rh", "Rh", "Rh", "Rh", "Rh", "Rh", "Rh", "Rh", "Rh", "Rh", "Rh", "Rh", "Rh", "Rh", "Rh", "Rh", "Rh", "Rh", "Rh", "Rh", "Rh", "Rh", "Rh", "Mg", "Rh", "Rh", "Rh", "Rh", "Rh", "Rh", "Rh", "Rh", "Rh", "Rh", "Rh", "Rh", "Rh", "Rh", "Rh", "Rh", "Rh", "Rh", "Rh", "Rh", "Rh", "Rh", "Rh", "Rh", "Rh", "Rh", "Rh", "Rh", "Rh", "Rh", "Rh"], "cell": [[8.060381, 0.0, 0.0], [0.0, 8.060381, 0.0], [0.0, 0.0, 20.782022]], "positions": [[3.370051, 7.544757, 16.030691], [4.702941, 1.816237, 16.655784], [3.364153, 4.023328, 17.33888], [4.702941, 6.258799, 17.971388], [3.352256, 0.448282, 18.552469], [4.702941, 2.665737, 19.208158], [3.362112, 4.901317, 19.863461], [4.702941, 7.18071, 20.456569], [0.672751, 1.351146, 0.344525], [2.01599, 3.565321, 0.969352], [0.672751, 5.817459, 1.548819], [2.01772, 0.001988, 2.21076], [0.672751, 2.18426, 2.888005], [2.015858, 4.539327, 3.466344], [0.672751, 6.693093, 4.023453], [2.016069, 2.681444, 5.112119], [2.011169, 5.341743, 15.516498], [3.346981, 1.439134, 14.426048], [2.032827, 3.605062, 13.770473], [3.354214, 5.942779, 13.314972], [2.005226, 8.112277, 12.626072], [3.365004, 2.281213, 11.923091], [2.021571, 4.551423, 11.32378], [3.35739, 6.767625, 10.723868], [2.014801, 0.917025, 10.063312], [3.361534, 3.194625, 9.448566], [2.017253, 5.420683, 8.802911], [3.359244, 7.633217, 8.168054], [2.016454, 1.819934, 7.578003], [3.360736, 4.068964, 6.921736], [2.016137, 6.251843, 6.247567], [3.359896, 0.524242, 5.656093], [6.035832, 7.544757, 16.030691], [7.379231, 1.838913, 16.658455], [6.04173, 4.023328, 17.33888], [7.394538, 6.274504, 17.976273], [6.053626, 0.448282, 18.552469], [7.391158, 2.673058, 19.207989], [6.04377, 4.901317, 19.863461], [7.392823, 7.186164, 20.458081], [3.358393, 1.342235, 0.330348], [4.702941, 3.569856, 0.95309], [3.358776, 5.81905, 1.554742], [4.702941, 0.004147, 2.208483], [3.361949, 2.184979, 2.892833], [4.702941, 4.535212, 3.461299], [3.361069, 6.691946, 4.025509], [4.702941, 2.682515, 5.113034], [4.702941, 5.379028, 15.519818], [6.058901, 1.439134, 14.426048], [4.702941, 3.575125, 13.824037], [6.051668, 5.942779, 13.314972], [4.702941, 8.111176, 12.606128], [6.040878, 2.281213, 11.923091], [4.702941, 4.55168, 11.35071], [6.048492, 6.767625, 10.723868], [4.702941, 0.914149, 10.059672], [6.044349, 3.194625, 9.448566], [4.702941, 5.421423, 8.812508], [6.046638, 7.633217, 8.168054], [4.702941, 1.819386, 7.577954], [6.045146, 4.068964, 6.921736], [4.702941, 6.252088, 6.252752], [6.045986, 0.524242, 5.656093], [0.672751, 7.554635, 15.862041], [2.026652, 1.838913, 16.658455], [0.672751, 4.030879, 17.333802], [2.011345, 6.274504, 17.976273], [0.672751, 0.451184, 18.553345], [2.014724, 2.673058, 19.207989], [0.672751, 4.906231, 19.846773], [2.013059, 7.186164, 20.458081], [6.047489, 1.342235, 0.330348], [7.389893, 3.565321, 0.969352], [6.047107, 5.81905, 1.554742], [7.388162, 0.001988, 2.21076], [6.043933, 2.184979, 2.892833], [7.390024, 4.539327, 3.466344], [6.044813, 6.691946, 4.025509], [7.389814, 2.681444, 5.112119], [7.394714, 5.341743, 15.516498], [0.672751, 1.545827, 14.421785], [7.373056, 3.605062, 13.770473], [0.672751, 5.908047, 13.270528], [7.400657, 8.112277, 12.626072], [0.672751, 2.294417, 11.916171], [7.384312, 4.551423, 11.32378], [0.672751, 6.768464, 10.717742], [7.391082, 0.917025, 10.063312], [0.672751, 3.196826, 9.441215], [7.38863, 5.420683, 8.802911], [0.672751, 7.633661, 8.166961], [7.389429, 1.819934, 7.578003], [0.672751, 4.0686, 6.918232], [7.389745, 6.251843, 6.247567], [0.672751, 0.52426, 5.655632]]}, "relaxed_by_dft_angstrom": {"symbols": ["Rh", "Rh", "Rh", "Rh", "Rh", "Rh", "Rh", "Rh", "Rh", "Rh", "Rh", "Rh", "Rh", "Rh", "Rh", "Rh", "Rh", "Rh", "Rh", "Rh", "Rh", "Rh", "Rh", "Rh", "Rh", "Rh", "Rh", "Rh", "Rh", "Rh", "Rh", "Rh", "Rh", "Rh", "Rh", "Rh", "Rh", "Rh", "Rh", "Rh", "Rh", "Rh", "Rh", "Rh", "Rh", "Rh", "Rh", "Rh", "Rh", "Rh", "Rh", "Rh", "Rh", "Rh", "Rh", "Rh", "Rh", "Rh", "Rh", "Rh", "Rh", "Rh", "Rh", "Rh", "Mg", "Rh", "Rh", "Rh", "Rh", "Rh", "Rh", "Rh", "Rh", "Rh", "Rh", "Rh", "Rh", "Rh", "Rh", "Rh", "Rh", "Rh", "Rh", "Rh", "Rh", "Rh", "Rh", "Rh", "Rh", "Rh", "Rh", "Rh", "Rh", "Rh", "Rh", "Rh"], "cell": [[8.060381, 0.0, 0.0], [0.0, 8.060381, 0.0], [0.0, 0.0, 20.782022]], "positions": [[3.369212, 7.557912, 16.051835], [4.702941, 1.834366, 16.641605], [3.365108, 4.029168, 17.334681], [4.702941, 6.258102, 17.972827], [3.350461, 0.453826, 18.551694], [4.702941, 2.665419, 19.203615], [3.364681, 4.900576, 19.861456], [4.702941, 7.181883, 20.456288], [0.672751, 1.355259, 0.342202], [2.015329, 3.564936, 0.968882], [0.672751, 5.819726, 1.544753], [2.017991, 0.002511, 2.21092], [0.672751, 2.181382, 2.889559], [2.014715, 4.539665, 3.460543], [0.672751, 6.691552, 4.023595], [2.016777, 2.686524, 5.112374], [2.014443, 5.359379, 15.515557], [3.356931, 1.42568, 14.416996], [2.034916, 3.59182, 13.796715], [3.353773, 5.928404, 13.301583], [2.008368, 8.103903, 12.622009], [3.366004, 2.283525, 11.922316], [2.021174, 4.544228, 11.3277], [3.357667, 6.763158, 10.719247], [2.012895, 0.918862, 10.06681], [3.36296, 3.19334, 9.450288], [2.016283, 5.42063, 8.803048], [3.359218, 7.634851, 8.167635], [2.01617, 1.821534, 7.577697], [3.36013, 4.073188, 6.923028], [2.01532, 6.256947, 6.250099], [3.360587, 0.527341, 5.65316], [6.03667, 7.557912, 16.051835], [7.381824, 1.843702, 16.640341], [6.040774, 4.029168, 17.334681], [7.395224, 6.270996, 17.982454], [6.055422, 0.453826, 18.551694], [7.389842, 2.677346, 19.203619], [6.041202, 4.900576, 19.861456], [7.394137, 7.187094, 20.457212], [3.357455, 1.342504, 0.327084], [4.702941, 3.566065, 0.956061], [3.359824, 5.819824, 1.553651], [4.702941, 0.0055, 2.20868], [3.362365, 2.183307, 2.896761], [4.702941, 4.534155, 3.460997], [3.360438, 6.690337, 4.026027], [4.702941, 2.68734, 5.11693], [4.702941, 5.399299, 15.514038], [6.048952, 1.42568, 14.416996], [4.702941, 3.56775, 13.841677], [6.05211, 5.928404, 13.301583], [4.702941, 8.101975, 12.603757], [6.039878, 2.283525, 11.922316], [4.702941, 4.547622, 11.355037], [6.048216, 6.763158, 10.719247], [4.702941, 0.91283, 10.06311], [6.042922, 3.19334, 9.450288], [4.702941, 5.420602, 8.811062], [6.046665, 7.634851, 8.167635], [4.702941, 1.82019, 7.579061], [6.045752, 4.073188, 6.923028], [4.702941, 6.255815, 6.251525], [6.045295, 0.527341, 5.65316], [0.672751, 7.545681, 15.885535], [2.024058, 1.843702, 16.640341], [0.672751, 4.031081, 17.32282], [2.010659, 6.270996, 17.982454], [0.672751, 0.459658, 18.545666], [2.01604, 2.677346, 19.203619], [0.672751, 4.903541, 19.847692], [2.011745, 7.187094, 20.457212], [6.048428, 1.342504, 0.327084], [7.390553, 3.564936, 0.968882], [6.046058, 5.819824, 1.553651], [7.387891, 0.002511, 2.21092], [6.043517, 2.183307, 2.896761], [7.391168, 4.539665, 3.460543], [6.045445, 6.690337, 4.026027], [7.389106, 2.686524, 5.112374], [7.391439, 5.359379, 15.515557], [0.672751, 1.516722, 14.41183], [7.370966, 3.59182, 13.796715], [0.672751, 5.897503, 13.270318], [7.397514, 8.103903, 12.622009], [0.672751, 2.297413, 11.924996], [7.384708, 4.544228, 11.3277], [0.672751, 6.761739, 10.719322], [7.392987, 0.918862, 10.06681], [0.672751, 3.194764, 9.444183], [7.389599, 5.42063, 8.803048], [0.672751, 7.63531, 8.17073], [7.389712, 1.821534, 7.577697], [0.672751, 4.072638, 6.917041], [7.390563, 6.256947, 6.250099], [0.672751, 0.526139, 5.655758]]}}, {"cell": "Σ9(221) tilt boundary with one Mg", "site": "in place of one Rh, 0.1 Å from site 4, with like sites only 2.69 Å apart, 11 neighbours at 2.64–2.82 Å and the next at 3.60", "energy_from_the_grain_eV": -0.034, "k_mesh": [4, 4, 2], "energy_eV": -611368.4028020094, "stress_GPa": [[-0.2729, -0.0, -0.0], [-0.0, -1.1096, -0.0927], [-0.0, -0.0927, -0.8052]], "total_site_moment_bohr_magnetons": 0.0, "start_made_by": "relaxation in the learned potential PET-OMat", "start_angstrom": {"symbols": ["Rh", "Rh", "Rh", "Rh", "Rh", "Rh", "Rh", "Rh", "Rh", "Rh", "Rh", "Rh", "Rh", "Rh", "Rh", "Rh", "Rh", "Rh", "Rh", "Rh", "Rh", "Rh", "Rh", "Rh", "Rh", "Rh", "Rh", "Rh", "Rh", "Rh", "Rh", "Rh", "Rh", "Rh", "Rh", "Rh", "Rh", "Rh", "Rh", "Rh", "Rh", "Rh", "Rh", "Rh", "Rh", "Rh", "Rh", "Rh", "Rh", "Rh", "Rh", "Rh", "Rh", "Rh", "Rh", "Rh", "Rh", "Rh", "Rh", "Rh", "Rh", "Rh", "Rh", "Rh", "Rh", "Rh", "Mg", "Rh", "Rh", "Rh", "Rh", "Rh", "Rh", "Rh", "Rh", "Rh", "Rh", "Rh", "Rh", "Rh", "Rh", "Rh", "Rh", "Rh", "Rh", "Rh", "Rh", "Rh", "Rh", "Rh", "Rh", "Rh", "Rh", "Rh", "Rh", "Rh"], "cell": [[8.060381, 0.0, 0.0], [0.0, 8.060381, 0.0], [0.0, 0.0, 20.782022]], "positions": [[3.374227, 7.608626, 16.089115], [4.702941, 1.909583, 16.619152], [3.371792, 4.078574, 17.301011], [4.702941, 6.305549, 17.984637], [3.365043, 0.512341, 18.577636], [4.702941, 2.716379, 19.184928], [3.350538, 4.937003, 19.83774], [4.702941, 7.210486, 20.462536], [0.672751, 1.382554, 0.322429], [2.014103, 3.600164, 0.958373], [0.672751, 5.849359, 1.566502], [2.01636, 0.037968, 2.213506], [0.672751, 2.223115, 2.878256], [2.018094, 4.55455, 3.482909], [0.672751, 6.7125, 4.015577], [2.015368, 2.658322, 5.108364], [2.029525, 5.518598, 15.452551], [3.36201, 1.375901, 14.40674], [2.013917, 3.540928, 13.894068], [3.365025, 5.857259, 13.23159], [2.015633, 8.060726, 12.597611], [3.358308, 2.252824, 11.946165], [2.01431, 4.488844, 11.343112], [3.359068, 6.717971, 10.707954], [2.01554, 0.88325, 10.068325], [3.35993, 3.154562, 9.45365], [2.015787, 5.378714, 8.80211], [3.359406, 7.598479, 8.170033], [2.015849, 1.787228, 7.581378], [3.359434, 4.035041, 6.922015], [2.016255, 6.217921, 6.239179], [3.359857, 0.505888, 5.669242], [6.031655, 7.608626, 16.089115], [7.370333, 1.829701, 16.648283], [6.03409, 4.078574, 17.301011], [7.387046, 6.31644, 17.980863], [6.040839, 0.512341, 18.577636], [7.3885, 2.731364, 19.198956], [6.055344, 4.937003, 19.83774], [7.391647, 7.217674, 20.463463], [3.36066, 1.381986, 0.3307], [4.702941, 3.599372, 0.957977], [3.357762, 5.841049, 1.55164], [4.702941, 0.039157, 2.192848], [3.359564, 2.220514, 2.884165], [4.702941, 4.554774, 3.474855], [3.362795, 6.715191, 4.015573], [4.702941, 2.660537, 5.107941], [4.702941, 5.478432, 15.487193], [6.043872, 1.375901, 14.40674], [4.702941, 3.545446, 13.88332], [6.040857, 5.857259, 13.23159], [4.702941, 8.060217, 12.592781], [6.047574, 2.252824, 11.946165], [4.702941, 4.490909, 11.343311], [6.046814, 6.717971, 10.707954], [4.702941, 0.883657, 10.066819], [6.045952, 3.154562, 9.45365], [4.702941, 5.379065, 8.801534], [6.046476, 7.598479, 8.170033], [4.702941, 1.788339, 7.581608], [6.046448, 4.035041, 6.922015], [4.702941, 6.217883, 6.238561], [6.046025, 0.505888, 5.669242], [0.672751, 7.600284, 16.096316], [2.035549, 1.829701, 16.648283], [0.672751, 4.041704, 17.178713], [2.018836, 6.31644, 17.980863], [0.672751, 0.516821, 18.571514], [2.017382, 2.731364, 19.198956], [0.672751, 4.945749, 19.848415], [2.014235, 7.217674, 20.463463], [6.045222, 1.381986, 0.3307], [7.39178, 3.600164, 0.958373], [6.04812, 5.841049, 1.55164], [7.389522, 0.037968, 2.213506], [6.046318, 2.220514, 2.884165], [7.387788, 4.55455, 3.482909], [6.043087, 6.715191, 4.015573], [7.390514, 2.658322, 5.108364], [7.376357, 5.518598, 15.452551], [0.672751, 1.376228, 14.420446], [7.391965, 3.540928, 13.894068], [0.672751, 5.864773, 13.244464], [7.390249, 8.060726, 12.597611], [0.672751, 2.252021, 11.95323], [7.391572, 4.488844, 11.343112], [0.672751, 6.716919, 10.709555], [7.390342, 0.88325, 10.068325], [0.672751, 3.153507, 9.455104], [7.390095, 5.378714, 8.80211], [0.672751, 7.597903, 8.170386], [7.390033, 1.787228, 7.581378], [0.672751, 4.03446, 6.922618], [7.389627, 6.217921, 6.239179], [0.672751, 0.504182, 5.669559]]}, "relaxed_by_dft_angstrom": {"symbols": ["Rh", "Rh", "Rh", "Rh", "Rh", "Rh", "Rh", "Rh", "Rh", "Rh", "Rh", "Rh", "Rh", "Rh", "Rh", "Rh", "Rh", "Rh", "Rh", "Rh", "Rh", "Rh", "Rh", "Rh", "Rh", "Rh", "Rh", "Rh", "Rh", "Rh", "Rh", "Rh", "Rh", "Rh", "Rh", "Rh", "Rh", "Rh", "Rh", "Rh", "Rh", "Rh", "Rh", "Rh", "Rh", "Rh", "Rh", "Rh", "Rh", "Rh", "Rh", "Rh", "Rh", "Rh", "Rh", "Rh", "Rh", "Rh", "Rh", "Rh", "Rh", "Rh", "Rh", "Rh", "Rh", "Rh", "Mg", "Rh", "Rh", "Rh", "Rh", "Rh", "Rh", "Rh", "Rh", "Rh", "Rh", "Rh", "Rh", "Rh", "Rh", "Rh", "Rh", "Rh", "Rh", "Rh", "Rh", "Rh", "Rh", "Rh", "Rh", "Rh", "Rh", "Rh", "Rh", "Rh"], "cell": [[8.060381, 0.0, 0.0], [0.0, 8.060381, 0.0], [0.0, 0.0, 20.782022]], "positions": [[3.377946, 7.601219, 16.07841], [4.702941, 1.902826, 16.62358], [3.369862, 4.07233, 17.308674], [4.702941, 6.303902, 17.978192], [3.368685, 0.508259, 18.577912], [4.702941, 2.707523, 19.184562], [3.34977, 4.935268, 19.83285], [4.702941, 7.204866, 20.462643], [0.672751, 1.377741, 0.325686], [2.012221, 3.597986, 0.954728], [0.672751, 5.848397, 1.573753], [2.015851, 0.036961, 2.215117], [0.672751, 2.228573, 2.876673], [2.018929, 4.552873, 3.47995], [0.672751, 6.711859, 4.016575], [2.015153, 2.661374, 5.110351], [2.024112, 5.503297, 15.462616], [3.361394, 1.390334, 14.409964], [2.015023, 3.548095, 13.878285], [3.363019, 5.864198, 13.242795], [2.016434, 8.066654, 12.602368], [3.360107, 2.251893, 11.941564], [2.014352, 4.494734, 11.345413], [3.358162, 6.722372, 10.713513], [2.015925, 0.884573, 10.067183], [3.360229, 3.157668, 9.453949], [2.016244, 5.381623, 8.804953], [3.358568, 7.599978, 8.169775], [2.015294, 1.788047, 7.581939], [3.358882, 4.038252, 6.924098], [2.017033, 6.217912, 6.238107], [3.359803, 0.508964, 5.666426], [6.027936, 7.601219, 16.07841], [7.377325, 1.820986, 16.650129], [6.03602, 4.07233, 17.308674], [7.388828, 6.316565, 17.976114], [6.037197, 0.508259, 18.577912], [7.392492, 2.729748, 19.192366], [6.056112, 4.935268, 19.83285], [7.392992, 7.214676, 20.460892], [3.362283, 1.376083, 0.333924], [4.702941, 3.597755, 0.955312], [3.357141, 5.838228, 1.55003], [4.702941, 0.038828, 2.196454], [3.35774, 2.221494, 2.885753], [4.702941, 4.553004, 3.470166], [3.365144, 6.713592, 4.015144], [4.702941, 2.666914, 5.110432], [4.702941, 5.459744, 15.493017], [6.044488, 1.390334, 14.409964], [4.702941, 3.546208, 13.869291], [6.042863, 5.864198, 13.242795], [4.702941, 8.062719, 12.600334], [6.045775, 2.251893, 11.941564], [4.702941, 4.499472, 11.346467], [6.04772, 6.722372, 10.713513], [4.702941, 0.881744, 10.06462], [6.045653, 3.157668, 9.453949], [4.702941, 5.381781, 8.805278], [6.047314, 7.599978, 8.169775], [4.702941, 1.789743, 7.582283], [6.047, 4.038252, 6.924098], [4.702941, 6.220185, 6.240691], [6.046079, 0.508964, 5.666426], [0.672751, 7.592312, 16.07556], [2.028558, 1.820986, 16.650129], [0.672751, 4.029929, 17.182261], [2.017055, 6.316565, 17.976114], [0.672751, 0.515525, 18.569174], [2.01339, 2.729748, 19.192366], [0.672751, 4.947216, 19.844024], [2.01289, 7.214676, 20.460892], [6.043599, 1.376083, 0.333924], [7.393661, 3.597986, 0.954728], [6.048741, 5.838228, 1.55003], [7.390031, 0.036961, 2.215117], [6.048142, 2.221494, 2.885753], [7.386953, 4.552873, 3.47995], [6.040738, 6.713592, 4.015144], [7.390729, 2.661374, 5.110351], [7.38177, 5.503297, 15.462616], [0.672751, 1.393222, 14.419626], [7.390859, 3.548095, 13.878285], [0.672751, 5.878011, 13.257172], [7.389449, 8.066654, 12.602368], [0.672751, 2.251762, 11.949761], [7.39153, 4.494734, 11.345413], [0.672751, 6.721125, 10.714158], [7.389957, 0.884573, 10.067183], [0.672751, 3.155872, 9.455442], [7.389638, 5.381623, 8.804953], [0.672751, 7.598205, 8.172618], [7.390588, 1.788047, 7.581939], [0.672751, 4.037859, 6.923587], [7.38885, 6.217912, 6.238107], [0.672751, 0.505769, 5.669145]]}}, {"cell": "clean Σ5(100) twist boundary", "k_mesh": [4, 4, 2], "energy_eV": -641516.1895458375, "stress_GPa": [[0.8023, 0.0, -0.0], [0.0, 0.8023, -0.0], [-0.0, -0.0, -0.1472]], "total_site_moment_bohr_magnetons": 0.0, "start_made_by": "relaxation in the learned potential PET-OMat", "start_angstrom": {"symbols": ["Rh", "Rh", "Rh", "Rh", "Rh", "Rh", "Rh", "Rh", "Rh", "Rh", "Rh", "Rh", "Rh", "Rh", "Rh", "Rh", "Rh", "Rh", "Rh", "Rh", "Rh", "Rh", "Rh", "Rh", "Rh", "Rh", "Rh", "Rh", "Rh", "Rh", "Rh", "Rh", "Rh", "Rh", "Rh", "Rh", "Rh", "Rh", "Rh", "Rh", "Rh", "Rh", "Rh", "Rh", "Rh", "Rh", "Rh", "Rh", "Rh", "Rh", "Rh", "Rh", "Rh", "Rh", "Rh", "Rh", "Rh", "Rh", "Rh", "Rh", "Rh", "Rh", "Rh", "Rh", "Rh", "Rh", "Rh", "Rh", "Rh", "Rh", "Rh", "Rh", "Rh", "Rh", "Rh", "Rh", "Rh", "Rh", "Rh", "Rh", "Rh", "Rh", "Rh", "Rh", "Rh", "Rh", "Rh", "Rh", "Rh", "Rh", "Rh", "Rh", "Rh", "Rh", "Rh", "Rh", "Rh", "Rh", "Rh", "Rh"], "cell": [[8.060381, -2.686794, 0.0], [2.686794, 8.060381, 0.0], [0.0, 0.0, 19.503282]], "positions": [[8.083359, 2.701958, 15.791338], [2.668111, 2.695696, 15.791338], [2.692072, 5.36479, 15.791338], [8.062528, -2.67476, 15.519738], [8.059397, 0.032864, 15.791338], [9.422802, 4.045449, 17.599945], [4.035563, 4.025347, 17.599945], [6.715907, 1.372307, 17.599945], [1.328668, 1.352205, 17.599945], [1.345544, 4.042224, 17.627482], [0.002148, 0.012033, 0.010569], [8.048191, 0.004111, 0.010569], [8.054606, 2.713164, 0.010569], [2.696864, 2.68449, 0.010569], [2.703279, 5.393543, 0.010569], [1.328668, 1.352205, 1.924476], [1.345544, 4.042224, 1.896938], [9.422802, 4.045449, 1.924476], [4.035563, 4.025347, 1.924476], [6.715907, 1.372307, 1.924476], [2.668111, 2.695696, 3.733082], [2.692072, 5.36479, 3.733082], [5.375735, 2.698827, 4.004682], [8.059397, 0.032864, 3.733082], [8.083359, 2.701958, 3.733082], [2.972624, 6.206444, 13.484723], [7.778846, -0.80879, 13.484723], [7.241705, 2.98251, 13.484723], [9.405925, 1.35543, 13.756323], [3.509765, 2.415144, 13.484723], [7.537876, 1.098317, 11.676117], [1.602657, 2.174174, 11.676117], [9.148812, 3.22348, 11.676117], [3.213594, 4.299337, 11.676117], [5.375735, 2.698827, 11.64858], [9.405925, 1.35543, 9.76221], [3.480039, 2.423431, 9.76221], [2.964337, 6.176718, 9.76221], [7.787133, -0.779064, 9.76221], [7.271431, 2.974223, 9.76221], [3.213594, 4.299337, 7.848304], [8.062528, -2.67476, 7.875841], [7.537876, 1.098317, 7.848304], [1.602657, 2.174174, 7.848304], [9.148812, 3.22348, 7.848304], [7.778846, -0.80879, 6.039697], [7.241705, 2.98251, 6.039697], [9.405925, 1.35543, 5.768097], [3.509765, 2.415144, 6.039697], [2.972624, 6.206444, 6.039697], [2.709772, 0.015165, 15.791338], [8.041698, 5.382489, 15.791338], [5.378866, -0.008797, 15.791338], [5.375735, 2.698827, 15.519738], [5.372603, 5.406451, 15.791338], [4.049214, 1.358655, 17.599945], [6.722357, -1.34824, 17.599945], [4.029113, 6.745894, 17.599945], [6.702255, 4.038999, 17.599945], [4.032338, -1.331364, 17.627482], [5.375735, 2.698827, 0.010569], [5.361397, 5.377698, 0.010569], [2.681018, 0.026371, 0.010569], [8.070451, 5.371283, 0.010569], [5.390072, 0.019956, 0.010569], [6.702255, 4.038999, 1.924476], [4.032338, -1.331364, 1.896938], [4.049214, 1.358655, 1.924476], [6.722357, -1.34824, 1.924476], [4.029113, 6.745894, 1.924476], [8.041698, 5.382489, 3.733082], [5.378866, -0.008797, 3.733082], [8.062528, -2.67476, 4.004682], [5.372603, 5.406451, 3.733082], [2.709772, 0.015165, 3.733082], [5.659418, 0.832857, 13.484723], [5.092052, 4.564797, 13.484723], [1.868117, 0.295716, 13.484723], [4.032338, -1.331364, 13.756323], [8.883352, 5.101938, 13.484723], [4.851082, 6.471904, 11.676117], [6.976245, 4.860968, 11.676117], [3.775225, 0.536686, 11.676117], [5.900388, -1.07425, 11.676117], [8.062528, -2.67476, 11.64858], [4.032338, -1.331364, 9.76221], [8.853626, 5.110225, 9.76221], [5.65113, 0.803131, 9.76221], [5.100339, 4.594523, 9.76221], [1.897844, 0.287429, 9.76221], [5.900388, -1.07425, 7.848304], [5.375735, 2.698827, 7.875841], [4.851082, 6.471904, 7.848304], [6.976245, 4.860968, 7.848304], [3.775225, 0.536686, 7.848304], [5.092052, 4.564797, 6.039697], [1.868117, 0.295716, 6.039697], [4.032338, -1.331364, 5.768097], [8.883352, 5.101938, 6.039697], [5.659418, 0.832857, 6.039697]]}, "relaxed_by_dft_angstrom": {"symbols": ["Rh", "Rh", "Rh", "Rh", "Rh", "Rh", "Rh", "Rh", "Rh", "Rh", "Rh", "Rh", "Rh", "Rh", "Rh", "Rh", "Rh", "Rh", "Rh", "Rh", "Rh", "Rh", "Rh", "Rh", "Rh", "Rh", "Rh", "Rh", "Rh", "Rh", "Rh", "Rh", "Rh", "Rh", "Rh", "Rh", "Rh", "Rh", "Rh", "Rh", "Rh", "Rh", "Rh", "Rh", "Rh", "Rh", "Rh", "Rh", "Rh", "Rh", "Rh", "Rh", "Rh", "Rh", "Rh", "Rh", "Rh", "Rh", "Rh", "Rh", "Rh", "Rh", "Rh", "Rh", "Rh", "Rh", "Rh", "Rh", "Rh", "Rh", "Rh", "Rh", "Rh", "Rh", "Rh", "Rh", "Rh", "Rh", "Rh", "Rh", "Rh", "Rh", "Rh", "Rh", "Rh", "Rh", "Rh", "Rh", "Rh", "Rh", "Rh", "Rh", "Rh", "Rh", "Rh", "Rh", "Rh", "Rh", "Rh", "Rh"], "cell": [[8.060381, -2.686794, 0.0], [2.686794, 8.060381, 0.0], [0.0, 0.0, 19.503282]], "positions": [[8.09272, 2.694908, 15.78222], [2.65875, 2.702746, 15.78222], [2.685023, 5.35543, 15.78222], [8.062528, -2.674761, 15.528626], [8.066447, 0.042224, 15.78222], [9.417969, 4.045945, 17.601695], [4.03606, 4.030181, 17.601695], [6.71541, 1.367473, 17.601695], [1.333501, 1.351709, 17.601695], [1.345544, 4.042224, 17.639641], [0.002147, 0.012033, 0.010569], [8.04953, 7.3e-05, 0.010569], [8.050569, 2.711825, 0.010569], [2.700901, 2.685829, 0.010569], [2.701939, 5.397581, 0.010569], [1.333501, 1.351709, 1.922726], [1.345544, 4.042224, 1.884779], [9.417969, 4.045945, 1.922726], [4.03606, 4.030181, 1.922726], [6.71541, 1.367473, 1.922726], [2.65875, 2.702746, 3.7422], [2.685023, 5.35543, 3.7422], [5.375735, 2.698827, 3.995795], [8.066447, 0.042224, 3.7422], [8.09272, 2.694908, 3.7422], [2.9726, 6.218163, 13.493841], [7.778869, -0.820509, 13.493841], [7.229986, 2.982486, 13.493841], [9.405925, 1.35543, 13.747436], [3.521483, 2.415168, 13.493841], [7.535373, 1.094152, 11.674367], [1.606822, 2.171672, 11.674367], [9.144648, 3.225982, 11.674367], [3.216097, 4.303502, 11.674367], [5.375735, 2.698827, 11.63642], [9.405925, 1.35543, 9.76221], [3.477612, 2.426925, 9.76221], [2.960843, 6.174292, 9.76221], [7.790626, -0.776638, 9.76221], [7.273857, 2.970729, 9.76221], [3.216097, 4.303502, 7.850054], [8.062528, -2.674761, 7.888], [7.535373, 1.094152, 7.850054], [1.606822, 2.171672, 7.850054], [9.144648, 3.225982, 7.850054], [7.778869, -0.820509, 6.030579], [7.229986, 2.982486, 6.030579], [9.405925, 1.35543, 5.776985], [3.521483, 2.415168, 6.030579], [2.9726, 6.218163, 6.030579], [2.719132, 0.008115, 15.78222], [8.032337, 5.389539, 15.78222], [5.371816, -0.018158, 15.78222], [5.375735, 2.698827, 15.528626], [5.379654, 5.415812, 15.78222], [4.044381, 1.359152, 17.601695], [6.722853, -1.343407, 17.601695], [4.028616, 6.741061, 17.601695], [6.707088, 4.038502, 17.601695], [4.032338, -1.331364, 17.639641], [5.375735, 2.698827, 0.010569], [5.362737, 5.373661, 0.010569], [2.676981, 0.025032, 0.010569], [8.074489, 5.372622, 0.010569], [5.388733, 0.023993, 0.010569], [6.707088, 4.038502, 1.922726], [4.032338, -1.331364, 1.884779], [4.044381, 1.359152, 1.922726], [6.722853, -1.343407, 1.922726], [4.028616, 6.741061, 1.922726], [8.032337, 5.389539, 3.7422], [5.371816, -0.018158, 3.7422], [8.062528, -2.674761, 3.995795], [5.379654, 5.415812, 3.7422], [2.719132, 0.008115, 3.7422], [5.659394, 0.844576, 13.493841], [5.092076, 4.553078, 13.493841], [1.856399, 0.295693, 13.493841], [4.032338, -1.331364, 13.747436], [8.895071, 5.101961, 13.493841], [4.84858, 6.46774, 11.674367], [6.98041, 4.858465, 11.674367], [3.77106, 0.539189, 11.674367], [5.90289, -1.070086, 11.674367], [8.062528, -2.674761, 11.63642], [4.032338, -1.331364, 9.76221], [8.8512, 5.113719, 9.76221], [5.647637, 0.800705, 9.76221], [5.103833, 4.596949, 9.76221], [1.90027, 0.283935, 9.76221], [5.90289, -1.070086, 7.850054], [5.375735, 2.698827, 7.888], [4.84858, 6.46774, 7.850054], [6.98041, 4.858465, 7.850054], [3.77106, 0.539189, 7.850054], [5.092076, 4.553078, 6.030579], [1.856399, 0.295693, 6.030579], [4.032338, -1.331364, 5.776985], [8.895071, 5.101961, 6.030579], [5.659394, 0.844576, 6.030579]]}}, {"cell": "Σ5(100) twist boundary with one Mg", "site": "in place of one Rh, 0.0 Å from site 2, 12 neighbours at 2.77–2.80 Å and the next at 3.76", "energy_from_the_grain_eV": -0.432, "k_mesh": [4, 4, 2], "energy_eV": -637028.597964546, "stress_GPa": [[0.2984, 0.0, -0.0], [0.0, 0.2984, -0.0], [-0.0, -0.0, -0.5013]], "total_site_moment_bohr_magnetons": 0.0, "start_made_by": "relaxation in the learned potential PET-OMat", "start_angstrom": {"symbols": ["Rh", "Rh", "Rh", "Rh", "Rh", "Rh", "Rh", "Rh", "Rh", "Rh", "Rh", "Rh", "Rh", "Rh", "Rh", "Rh", "Rh", "Rh", "Rh", "Rh", "Rh", "Rh", "Rh", "Rh", "Rh", "Rh", "Rh", "Rh", "Rh", "Rh", "Rh", "Rh", "Rh", "Rh", "Rh", "Rh", "Rh", "Rh", "Rh", "Rh", "Rh", "Rh", "Rh", "Rh", "Rh", "Rh", "Rh", "Rh", "Rh", "Rh", "Rh", "Rh", "Rh", "Rh", "Rh", "Rh", "Rh", "Rh", "Rh", "Rh", "Rh", "Rh", "Rh", "Rh", "Rh", "Rh", "Rh", "Rh", "Rh", "Rh", "Rh", "Rh", "Rh", "Rh", "Rh", "Rh", "Rh", "Rh", "Rh", "Rh", "Rh", "Rh", "Rh", "Rh", "Rh", "Rh", "Rh", "Rh", "Rh", "Rh", "Rh", "Rh", "Rh", "Rh", "Rh", "Rh", "Rh", "Mg", "Rh", "Rh"], "cell": [[8.060381, -2.686794, 0.0], [2.686794, 8.060381, 0.0], [0.0, 0.0, 19.503282]], "positions": [[8.092198, 2.697531, 15.787082], [2.660706, 2.707062, 15.787082], [2.684893, 5.360137, 15.787082], [8.063245, -2.671292, 15.53321], [8.06801, 0.044454, 15.787082], [9.416527, 4.049281, 17.60579], [4.036645, 4.035809, 17.60579], [6.71626, 1.368782, 17.60579], [1.336378, 1.35531, 17.60579], [1.346261, 4.045693, 17.639684], [0.002864, 0.015502, 0.008384], [8.054672, -0.001239, 0.013162], [8.046506, 2.710869, 0.013162], [2.706398, 2.693722, 0.013162], [2.698232, 5.40583, 0.013162], [1.330315, 1.364082, 1.914178], [1.346261, 4.045693, 1.886519], [9.422589, 4.040509, 1.914178], [4.027873, 4.029747, 1.914178], [6.725032, 1.374845, 1.914178], [2.662134, 2.709642, 3.746065], [2.682313, 5.361565, 3.746065], [5.376452, 2.702296, 3.995036], [8.070591, 0.043026, 3.746065], [8.09077, 2.69495, 3.746065], [2.975881, 6.220071, 13.500078], [7.777022, -0.81548, 13.500078], [7.232264, 2.988519, 13.500078], [9.406642, 1.358899, 13.757014], [3.520639, 2.416072, 13.500078], [7.534268, 1.101849, 11.682823], [1.603311, 2.173319, 11.682823], [9.149593, 3.231273, 11.682823], [3.218636, 4.302742, 11.682823], [5.376452, 2.702296, 11.645208], [9.406642, 1.358899, 9.77876], [3.477878, 2.439676, 9.778705], [2.952277, 6.177309, 9.778705], [7.800626, -0.772718, 9.778705], [7.275026, 2.964915, 9.778705], [3.218284, 4.301494, 7.86417], [8.063245, -2.671292, 7.899593], [7.534621, 1.103097, 7.86417], [1.602063, 2.173671, 7.86417], [9.150841, 3.23092, 7.86417], [7.760666, -0.809932, 6.039972], [7.237812, 3.004876, 6.039972], [9.406642, 1.358899, 5.784223], [3.515091, 2.399716, 6.039972], [2.992237, 6.214523, 6.039972], [2.72074, 0.012292, 15.786078], [8.032163, 5.392299, 15.786078], [5.373242, -0.01558, 15.786078], [5.376452, 2.702296, 15.53321], [5.379663, 5.420171, 15.786078], [4.045691, 1.362674, 17.604899], [6.723623, -1.340531, 17.604899], [4.02928, 6.745123, 17.604899], [6.707211, 4.041917, 17.604899], [4.033055, -1.327895, 17.642525], [5.376452, 2.702296, 0.008384], [5.36305, 5.378897, 0.01415], [2.679466, 0.028904, 0.01415], [8.073439, 5.375688, 0.01415], [5.389853, 0.025694, 0.01415], [6.707199, 4.041205, 1.92887], [4.033055, -1.327895, 1.897431], [4.045704, 1.363386, 1.92887], [6.724335, -1.340544, 1.92887], [4.028568, 6.745135, 1.92887], [8.046405, 5.392866, 3.732038], [5.372675, -0.001337, 3.732038], [8.063245, -2.671292, 3.995036], [5.38023, 5.405929, 3.732038], [2.706497, 0.011725, 3.732038], [5.659605, 0.849337, 13.500113], [5.093299, 4.555254, 13.500113], [1.855824, 0.298656, 13.500113], [4.033055, -1.327895, 13.75226], [8.897081, 5.105936, 13.500113], [4.849708, 6.471126, 11.680761], [6.98121, 4.862345, 11.680761], [3.771695, 0.542247, 11.680761], [5.903196, -1.066535, 11.680761], [8.063245, -2.671292, 11.645208], [4.033055, -1.327895, 9.759247], [8.84801, 5.117807, 9.770526], [5.647735, 0.800267, 9.770526], [5.105169, 4.604324, 9.770526], [1.904894, 0.286785, 9.770526], [5.907953, -1.06674, 7.858823], [5.376452, 2.702296, 7.899593], [4.84495, 6.471332, 7.858823], [6.981004, 4.857587, 7.858823], [3.7719, 0.547005, 7.858823], [5.060226, 4.529005, 6.025252], [1.829574, 0.331729, 6.025252], [4.033055, -1.327895, 5.784187], [8.92333, 5.072862, 6.025252], [5.692679, 0.875587, 6.025252]]}, "relaxed_by_dft_angstrom": {"symbols": ["Rh", "Rh", "Rh", "Rh", "Rh", "Rh", "Rh", "Rh", "Rh", "Rh", "Rh", "Rh", "Rh", "Rh", "Rh", "Rh", "Rh", "Rh", "Rh", "Rh", "Rh", "Rh", "Rh", "Rh", "Rh", "Rh", "Rh", "Rh", "Rh", "Rh", "Rh", "Rh", "Rh", "Rh", "Rh", "Rh", "Rh", "Rh", "Rh", "Rh", "Rh", "Rh", "Rh", "Rh", "Rh", "Rh", "Rh", "Rh", "Rh", "Rh", "Rh", "Rh", "Rh", "Rh", "Rh", "Rh", "Rh", "Rh", "Rh", "Rh", "Rh", "Rh", "Rh", "Rh", "Rh", "Rh", "Rh", "Rh", "Rh", "Rh", "Rh", "Rh", "Rh", "Rh", "Rh", "Rh", "Rh", "Rh", "Rh", "Rh", "Rh", "Rh", "Rh", "Rh", "Rh", "Rh", "Rh", "Rh", "Rh", "Rh", "Rh", "Rh", "Rh", "Rh", "Rh", "Rh", "Rh", "Mg", "Rh", "Rh"], "cell": [[8.060381, -2.686794, 0.0], [2.686794, 8.060381, 0.0], [0.0, 0.0, 19.503282]], "positions": [[8.090225, 2.697888, 15.788329], [2.662679, 2.706704, 15.788329], [2.68525, 5.362111, 15.788329], [8.063245, -2.671292, 15.538067], [8.067654, 0.042481, 15.788329], [9.415855, 4.050101, 17.605132], [4.037464, 4.03648, 17.605132], [6.71544, 1.368111, 17.605132], [1.337049, 1.35449, 17.605132], [1.346261, 4.045693, 17.637644], [0.002864, 0.015502, 0.012159], [8.053701, 0.001986, 0.013623], [8.049729, 2.71184, 0.013623], [2.703174, 2.692751, 0.013623], [2.699203, 5.402606, 0.013623], [1.329966, 1.364002, 1.915607], [1.346261, 4.045693, 1.890581], [9.422938, 4.040589, 1.915607], [4.027952, 4.029397, 1.915607], [6.724952, 1.375194, 1.915607], [2.665177, 2.709566, 3.746995], [2.682389, 5.364609, 3.746995], [5.376452, 2.702296, 3.991156], [8.070515, 0.039983, 3.746995], [8.087726, 2.695026, 3.746995], [2.974079, 6.218721, 13.499864], [7.778825, -0.81413, 13.499864], [7.233614, 2.986716, 13.499864], [9.406642, 1.358899, 13.755252], [3.51929, 2.417875, 13.499864], [7.535904, 1.100085, 11.68195], [1.605075, 2.174954, 11.68195], [9.147829, 3.229638, 11.68195], [3.217, 4.304506, 11.68195], [5.376452, 2.702296, 11.644669], [9.406642, 1.358899, 9.778261], [3.479975, 2.441989, 9.776153], [2.949965, 6.179407, 9.776153], [7.802939, -0.774815, 9.776153], [7.272928, 2.962602, 9.776153], [3.221968, 4.299548, 7.862368], [8.063245, -2.671292, 7.892871], [7.530936, 1.105044, 7.862368], [1.600117, 2.169986, 7.862368], [9.152787, 3.234605, 7.862368], [7.749256, -0.80133, 6.040092], [7.246414, 3.016285, 6.040092], [9.406642, 1.358899, 5.795077], [3.50649, 2.388307, 6.040092], [3.003647, 6.205922, 6.040092], [2.720125, 0.013288, 15.785756], [8.032779, 5.391304, 15.785756], [5.374238, -0.014965, 15.785756], [5.376452, 2.702296, 15.538067], [5.378666, 5.419556, 15.785756], [4.045848, 1.362511, 17.605889], [6.723461, -1.340688, 17.605889], [4.029443, 6.74528, 17.605889], [6.707056, 4.04208, 17.605889], [4.033055, -1.327895, 17.641879], [5.376452, 2.702296, 0.012159], [5.362393, 5.378728, 0.01353], [2.679297, 0.029561, 0.01353], [8.073607, 5.375031, 0.01353], [5.39051, 0.025863, 0.01353], [6.705974, 4.042231, 1.92736], [4.033055, -1.327895, 1.896381], [4.046929, 1.36236, 1.92736], [6.72331, -1.341769, 1.92736], [4.029594, 6.746361, 1.92736], [8.046082, 5.389944, 3.734349], [5.375597, -0.001662, 3.734349], [8.063245, -2.671292, 3.991156], [5.377307, 5.406253, 3.734349], [2.706822, 0.014648, 3.734349], [5.658975, 0.84921, 13.499104], [5.093929, 4.555381, 13.499104], [1.85595, 0.298025, 13.499104], [4.033055, -1.327895, 13.74836], [8.896954, 5.106567, 13.499104], [4.848135, 6.470466, 11.679853], [6.981869, 4.860772, 11.679853], [3.771035, 0.54382, 11.679853], [5.904769, -1.065875, 11.679853], [8.063245, -2.671292, 11.644669], [4.033055, -1.327895, 9.764287], [8.847931, 5.117705, 9.769641], [5.647836, 0.800187, 9.769641], [5.105067, 4.604404, 9.769641], [1.904973, 0.286887, 9.769641], [5.905046, -1.073891, 7.859913], [5.376452, 2.702296, 7.892871], [4.847858, 6.478482, 7.859913], [6.973853, 4.860495, 7.859913], [3.779051, 0.544096, 7.859913], [5.061815, 4.529351, 6.024575], [1.829919, 0.330139, 6.024575], [4.033055, -1.327895, 5.792955], [8.922984, 5.074453, 6.024575], [5.691089, 0.875241, 6.024575]]}}, {"cell": "Σ5(100) twist boundary with one Mg", "site": "in place of one Rh, 0.1 Å from site 1, with like sites only 2.46 Å apart, 10 neighbours at 2.49–2.80 Å and the next at 3.29", "energy_from_the_grain_eV": -0.149, "k_mesh": [4, 4, 2], "energy_eV": -637028.3149233048, "stress_GPa": [[0.3982, 0.0816, 0.2313], [0.0816, 0.459, 0.1192], [0.2313, 0.1192, -0.4526]], "total_site_moment_bohr_magnetons": 0.0, "start_made_by": "relaxation in the learned potential PET-OMat", "start_angstrom": {"symbols": ["Rh", "Rh", "Rh", "Rh", "Rh", "Rh", "Rh", "Rh", "Rh", "Rh", "Rh", "Rh", "Rh", "Rh", "Rh", "Rh", "Rh", "Rh", "Rh", "Rh", "Rh", "Rh", "Rh", "Rh", "Rh", "Rh", "Rh", "Rh", "Rh", "Rh", "Rh", "Rh", "Rh", "Rh", "Rh", "Rh", "Rh", "Rh", "Rh", "Rh", "Rh", "Rh", "Rh", "Rh", "Rh", "Rh", "Rh", "Rh", "Rh", "Rh", "Rh", "Rh", "Rh", "Rh", "Rh", "Rh", "Rh", "Rh", "Rh", "Rh", "Rh", "Rh", "Rh", "Rh", "Rh", "Rh", "Rh", "Rh", "Rh", "Rh", "Rh", "Rh", "Rh", "Rh", "Mg", "Rh", "Rh", "Rh", "Rh", "Rh", "Rh", "Rh", "Rh", "Rh", "Rh", "Rh", "Rh", "Rh", "Rh", "Rh", "Rh", "Rh", "Rh", "Rh", "Rh", "Rh", "Rh", "Rh", "Rh", "Rh"], "cell": [[8.060381, -2.686794, 0.0], [2.686794, 8.060381, 0.0], [0.0, 0.0, 19.503282]], "positions": [[8.114446, 2.704846, 15.778525], [2.679327, 2.714138, 15.790626], [2.708785, 5.366026, 15.783763], [8.073953, -2.667014, 15.532867], [8.091502, 0.049083, 15.787015], [9.436455, 4.064242, 17.603461], [4.06141, 4.041155, 17.600258], [6.745675, 1.369226, 17.606387], [1.358978, 1.361328, 17.605882], [1.377804, 4.058797, 17.643488], [0.036188, 0.022899, 0.011577], [8.070827, 0.017487, 0.006656], [8.074004, 2.72638, 0.003687], [2.728889, 2.690328, 0.011836], [2.719341, 5.405153, -0.003289], [1.369266, 1.369967, 1.914464], [1.377617, 4.069859, 1.870633], [9.441544, 4.06631, 1.920342], [4.059568, 4.047767, 1.916387], [6.746335, 1.369727, 1.921637], [2.678196, 2.779527, 3.73723], [2.716523, 5.397327, 3.733659], [5.376801, 2.673136, 3.992735], [8.129399, 0.049022, 3.737252], [8.114885, 2.705891, 3.746361], [2.95018, 6.217728, 13.491174], [7.758471, -0.823224, 13.50375], [7.208409, 2.979218, 13.50208], [9.39294, 1.356801, 13.752553], [3.500892, 2.408721, 13.496804], [7.513649, 1.091499, 11.68108], [1.585354, 2.166984, 11.68106], [9.120661, 3.220847, 11.681116], [3.19229, 4.298768, 11.681725], [5.352441, 2.695506, 11.643251], [9.379167, 1.349695, 9.768408], [3.453177, 2.422983, 9.767585], [2.936818, 6.165159, 9.771989], [7.76607, -0.776429, 9.773061], [7.247181, 2.966103, 9.766829], [3.191303, 4.298418, 7.851254], [8.013269, -2.681025, 7.920245], [7.50531, 1.089667, 7.851625], [1.577777, 2.178221, 7.862373], [9.120799, 3.214944, 7.854754], [7.75169, -0.83367, 6.020763], [7.203644, 2.974693, 6.028494], [9.382532, 1.360387, 5.792387], [3.48406, 2.391097, 6.023983], [2.95815, 6.223528, 6.035488], [2.741349, 0.020898, 15.776945], [8.049978, 5.402296, 15.789788], [5.396594, -0.009147, 15.784845], [5.387977, 2.704526, 15.533852], [5.402889, 5.425995, 15.783875], [4.068702, 1.369645, 17.60316], [6.746989, -1.333426, 17.601871], [4.053182, 6.752616, 17.601872], [6.72387, 4.043804, 17.604436], [4.055607, -1.316782, 17.641172], [5.411236, 2.719888, 0.001327], [5.386366, 5.396139, 0.01427], [2.70391, 0.035414, 0.02887], [8.105169, 5.380697, 0.005287], [5.410706, 0.03653, 0.016124], [6.726118, 4.046716, 1.918412], [4.064051, -1.318605, 1.880295], [4.0855, 1.377901, 1.917723], [6.756871, -1.340496, 1.925186], [4.056321, 6.758586, 1.926959], [8.034866, 5.40191, 3.744503], [5.455886, -0.026475, 3.749725], [8.047488, -2.670841, 3.988109], [5.415882, 5.388773, 3.737712], [2.787942, 0.053475, 3.834269], [5.638288, 0.842605, 13.492885], [5.067335, 4.550804, 13.504867], [1.836174, 0.290291, 13.498739], [4.019001, -1.331444, 13.750726], [8.874675, 5.09746, 13.496484], [4.826833, 6.462524, 11.679099], [6.95836, 4.852085, 11.682216], [3.749915, 0.534275, 11.678541], [5.880128, -1.074122, 11.681789], [8.03924, -2.677251, 11.641346], [4.00777, -1.338856, 9.771732], [8.82747, 5.107791, 9.770498], [5.624269, 0.798737, 9.768638], [5.079479, 4.587976, 9.771766], [1.876218, 0.279491, 9.769697], [5.879264, -1.073269, 7.858748], [5.343551, 2.693077, 7.886486], [4.824935, 6.453663, 7.862726], [6.957408, 4.841822, 7.863325], [3.745522, 0.529238, 7.853348], [5.071176, 4.5511, 6.031018], [1.796731, 0.288284, 6.098681], [4.007377, -1.34793, 5.814573], [8.871192, 5.090697, 6.042878], [5.620276, 0.835751, 6.040168]]}, "relaxed_by_dft_angstrom": {"symbols": ["Rh", "Rh", "Rh", "Rh", "Rh", "Rh", "Rh", "Rh", "Rh", "Rh", "Rh", "Rh", "Rh", "Rh", "Rh", "Rh", "Rh", "Rh", "Rh", "Rh", "Rh", "Rh", "Rh", "Rh", "Rh", "Rh", "Rh", "Rh", "Rh", "Rh", "Rh", "Rh", "Rh", "Rh", "Rh", "Rh", "Rh", "Rh", "Rh", "Rh", "Rh", "Rh", "Rh", "Rh", "Rh", "Rh", "Rh", "Rh", "Rh", "Rh", "Rh", "Rh", "Rh", "Rh", "Rh", "Rh", "Rh", "Rh", "Rh", "Rh", "Rh", "Rh", "Rh", "Rh", "Rh", "Rh", "Rh", "Rh", "Rh", "Rh", "Rh", "Rh", "Rh", "Rh", "Mg", "Rh", "Rh", "Rh", "Rh", "Rh", "Rh", "Rh", "Rh", "Rh", "Rh", "Rh", "Rh", "Rh", "Rh", "Rh", "Rh", "Rh", "Rh", "Rh", "Rh", "Rh", "Rh", "Rh", "Rh", "Rh"], "cell": [[8.060381, -2.686794, 0.0], [2.686794, 8.060381, 0.0], [0.0, 0.0, 19.503282]], "positions": [[8.115682, 2.709322, 15.777482], [2.684116, 2.717561, 15.79356], [2.71154, 5.367286, 15.782622], [8.076853, -2.662567, 15.539499], [8.093298, 0.050094, 15.788375], [9.439368, 4.064501, 17.603036], [4.063245, 4.043096, 17.601447], [6.745858, 1.374998, 17.605957], [1.359582, 1.363283, 17.607347], [1.378465, 4.060716, 17.643462], [0.039256, 0.024842, 0.014458], [8.068386, 0.02285, 0.00766], [8.075714, 2.729645, 0.004436], [2.72858, 2.690316, 0.012546], [2.721092, 5.403886, -0.003134], [1.3705, 1.37191, 1.915485], [1.380478, 4.070915, 1.873909], [9.446858, 4.067848, 1.921099], [4.059487, 4.047158, 1.919034], [6.747311, 1.374092, 1.926421], [2.683615, 2.779556, 3.740903], [2.719269, 5.405934, 3.734056], [5.377023, 2.663436, 3.985857], [8.137396, 0.045779, 3.73724], [8.119934, 2.709631, 3.748862], [2.946785, 6.216063, 13.490785], [7.754876, -0.823083, 13.50621], [7.208121, 2.975136, 13.500803], [9.389032, 1.354428, 13.747452], [3.496411, 2.406044, 13.497666], [7.512151, 1.089482, 11.680945], [1.582576, 2.164412, 11.680753], [9.11923, 3.220222, 11.679183], [3.190424, 4.296373, 11.681003], [5.34893, 2.693541, 11.644692], [9.376065, 1.346969, 9.76609], [3.448691, 2.419947, 9.768992], [2.935054, 6.1646, 9.771075], [7.762626, -0.779929, 9.76951], [7.245827, 2.963678, 9.765738], [3.191068, 4.296975, 7.853996], [8.010197, -2.681523, 7.906279], [7.503346, 1.089723, 7.852102], [1.572552, 2.173959, 7.859174], [9.119853, 3.21351, 7.851634], [7.739927, -0.8268, 6.017392], [7.200078, 2.970664, 6.026591], [9.383307, 1.353896, 5.79921], [3.477405, 2.391048, 6.034207], [2.955704, 6.214494, 6.0397], [2.741977, 0.025497, 15.77739], [8.05468, 5.407254, 15.791127], [5.402369, -0.004553, 15.787767], [5.391159, 2.707414, 15.535826], [5.406746, 5.425315, 15.784278], [4.070752, 1.372276, 17.604412], [6.748476, -1.329565, 17.605918], [4.054724, 6.753614, 17.601655], [6.727848, 4.047609, 17.605756], [4.057902, -1.313764, 17.639314], [5.41295, 2.725417, 0.003384], [5.390045, 5.399573, 0.01442], [2.705818, 0.036695, 0.025723], [8.109394, 5.382659, 0.005107], [5.410597, 0.038948, 0.020158], [6.727372, 4.050068, 1.919254], [4.062227, -1.318126, 1.886299], [4.089996, 1.378616, 1.915792], [6.75672, -1.340326, 1.923597], [4.058195, 6.759362, 1.928944], [8.033023, 5.403336, 3.744501], [5.467157, -0.024595, 3.752144], [8.059306, -2.668802, 3.981394], [5.416563, 5.387824, 3.740201], [2.790383, 0.061062, 3.81746], [5.63437, 0.839361, 13.491418], [5.064896, 4.551313, 13.505891], [1.835648, 0.286271, 13.498764], [4.016366, -1.333326, 13.746938], [8.872111, 5.092779, 13.497629], [4.823584, 6.45948, 11.677752], [6.956006, 4.85064, 11.681863], [3.746411, 0.531858, 11.677908], [5.877887, -1.076341, 11.682639], [8.037145, -2.677768, 11.643075], [4.005689, -1.342017, 9.769997], [8.82303, 5.105523, 9.771037], [5.623412, 0.794947, 9.769617], [5.078075, 4.584779, 9.770394], [1.871023, 0.276415, 9.766309], [5.87467, -1.079098, 7.854504], [5.340378, 2.690773, 7.888871], [4.825267, 6.456693, 7.860382], [6.953465, 4.839727, 7.86049], [3.744562, 0.526954, 7.858194], [5.071106, 4.547775, 6.032524], [1.809711, 0.283227, 6.096349], [4.003865, -1.343363, 5.810676], [8.872458, 5.088383, 6.036975], [5.61133, 0.83635, 6.044012]]}}, {"cell": "Σ5(100) twist boundary with one Mg", "site": "in place of one Rh, 0.0 Å from site 3, with like sites only 2.67 Å apart, 12 neighbours at 2.66–2.80 Å and the next at 3.71", "energy_from_the_grain_eV": -0.104, "k_mesh": [4, 4, 2], "energy_eV": -637028.2700468414, "stress_GPa": [[0.4969, 0.0573, -0.0534], [0.0573, 0.4953, -0.1485], [-0.0534, -0.1485, -0.4612]], "total_site_moment_bohr_magnetons": 0.0, "start_made_by": "relaxation in the learned potential PET-OMat", "start_angstrom": {"symbols": ["Rh", "Rh", "Rh", "Rh", "Rh", "Rh", "Rh", "Rh", "Rh", "Rh", "Rh", "Rh", "Rh", "Rh", "Rh", "Rh", "Rh", "Mg", "Rh", "Rh", "Rh", "Rh", "Rh", "Rh", "Rh", "Rh", "Rh", "Rh", "Rh", "Rh", "Rh", "Rh", "Rh", "Rh", "Rh", "Rh", "Rh", "Rh", "Rh", "Rh", "Rh", "Rh", "Rh", "Rh", "Rh", "Rh", "Rh", "Rh", "Rh", "Rh", "Rh", "Rh", "Rh", "Rh", "Rh", "Rh", "Rh", "Rh", "Rh", "Rh", "Rh", "Rh", "Rh", "Rh", "Rh", "Rh", "Rh", "Rh", "Rh", "Rh", "Rh", "Rh", "Rh", "Rh", "Rh", "Rh", "Rh", "Rh", "Rh", "Rh", "Rh", "Rh", "Rh", "Rh", "Rh", "Rh", "Rh", "Rh", "Rh", "Rh", "Rh", "Rh", "Rh", "Rh", "Rh", "Rh", "Rh", "Rh", "Rh", "Rh"], "cell": [[8.060381, -2.686794, 0.0], [2.686794, 8.060381, 0.0], [0.0, 0.0, 19.503282]], "positions": [[8.092598, 2.694412, 15.783904], [2.65263, 2.698227, 15.782621], [2.683824, 5.353823, 15.784274], [8.064137, -2.676497, 15.532042], [8.066142, 0.04309, 15.77989], [9.41693, 4.044618, 17.615063], [4.044094, 4.023332, 17.595444], [6.70939, 1.360758, 17.596106], [1.339283, 1.357712, 17.598286], [1.345137, 4.041479, 17.639987], [0.016243, 0.020133, -0.01019], [8.048786, -0.001519, 0.014645], [8.041219, 2.704567, -0.002148], [2.696496, 2.679633, 0.01129], [2.708355, 5.379378, -0.006771], [1.315635, 1.319774, 1.929663], [1.348645, 4.02546, 1.889166], [9.442757, 4.063039, 1.930453], [4.010962, 4.040378, 1.928246], [6.729002, 1.394837, 1.93334], [2.652263, 2.686838, 3.744861], [2.697137, 5.324924, 3.769529], [5.369413, 2.710888, 4.006879], [8.066424, 0.032356, 3.743883], [8.086878, 2.682871, 3.759364], [2.973009, 6.224316, 13.498454], [7.778526, -0.815985, 13.495275], [7.228253, 2.990576, 13.498978], [9.40533, 1.361234, 13.750297], [3.521538, 2.421716, 13.495527], [7.535378, 1.101281, 11.680593], [1.607376, 2.178287, 11.679758], [9.144967, 3.23296, 11.68037], [3.215583, 4.310423, 11.679831], [5.376112, 2.705164, 11.641425], [9.406659, 1.364045, 9.77002], [3.478786, 2.433188, 9.769317], [2.961819, 6.182874, 9.768508], [7.790863, -0.76764, 9.769445], [7.27451, 2.978565, 9.769607], [3.21635, 4.311412, 7.858926], [8.067355, -2.662872, 7.897361], [7.535143, 1.104547, 7.860751], [1.609251, 2.18185, 7.860606], [9.147134, 3.234454, 7.859543], [7.781818, -0.806155, 6.043859], [7.232326, 2.998593, 6.0446], [9.403221, 1.362726, 5.787049], [3.520424, 2.425459, 6.037561], [2.96917, 6.228331, 6.03852], [2.724107, 0.006725, 15.783501], [8.034345, 5.390593, 15.784731], [5.37615, -0.011417, 15.78436], [5.367264, 2.705904, 15.534186], [5.378903, 5.417307, 15.779074], [4.043018, 1.359254, 17.602444], [6.724595, -1.344426, 17.601381], [4.027702, 6.739962, 17.600614], [6.706489, 4.035731, 17.599857], [4.025527, -1.326436, 17.632671], [5.375268, 2.702691, 0.011953], [5.361879, 5.373229, 0.013146], [2.678678, 0.018581, 0.013159], [8.061751, 5.382148, -0.014174], [5.393647, 0.026501, 0.010517], [6.705566, 4.032844, 1.936075], [4.061426, -1.344723, 1.889204], [4.045476, 1.358987, 1.922883], [6.707846, -1.327829, 1.928512], [4.049683, 6.732271, 1.931624], [8.020201, 5.401494, 3.770794], [5.375307, -0.004198, 3.746133], [8.082821, -2.666503, 4.027658], [5.383534, 5.415343, 3.746634], [2.727794, -0.001783, 3.74726], [5.658865, 0.850339, 13.496984], [5.092277, 4.559246, 13.493793], [1.856959, 0.301641, 13.497358], [4.033586, -1.32639, 13.749951], [8.895376, 5.108724, 13.497287], [4.848099, 6.474641, 11.678703], [6.980997, 4.865266, 11.679095], [3.771565, 0.545323, 11.679496], [5.902181, -1.06432, 11.678818], [8.062209, -2.668068, 11.640765], [4.032776, -1.323461, 9.767698], [8.852136, 5.121726, 9.768387], [5.647445, 0.808714, 9.76896], [5.103693, 4.604975, 9.768958], [1.901961, 0.291743, 9.769913], [5.904453, -1.061223, 7.856576], [5.374639, 2.707559, 7.895903], [4.848675, 6.475358, 7.857905], [6.980971, 4.86656, 7.857451], [3.772929, 0.546464, 7.855321], [5.089973, 4.561305, 6.038812], [1.86123, 0.306865, 6.040494], [4.029728, -1.318482, 5.794445], [8.90258, 5.107836, 6.039081], [5.662425, 0.855631, 6.036474]]}, "relaxed_by_dft_angstrom": {"symbols": ["Rh", "Rh", "Rh", "Rh", "Rh", "Rh", "Rh", "Rh", "Rh", "Rh", "Rh", "Rh", "Rh", "Rh", "Rh", "Rh", "Rh", "Mg", "Rh", "Rh", "Rh", "Rh", "Rh", "Rh", "Rh", "Rh", "Rh", "Rh", "Rh", "Rh", "Rh", "Rh", "Rh", "Rh", "Rh", "Rh", "Rh", "Rh", "Rh", "Rh", "Rh", "Rh", "Rh", "Rh", "Rh", "Rh", "Rh", "Rh", "Rh", "Rh", "Rh", "Rh", "Rh", "Rh", "Rh", "Rh", "Rh", "Rh", "Rh", "Rh", "Rh", "Rh", "Rh", "Rh", "Rh", "Rh", "Rh", "Rh", "Rh", "Rh", "Rh", "Rh", "Rh", "Rh", "Rh", "Rh", "Rh", "Rh", "Rh", "Rh", "Rh", "Rh", "Rh", "Rh", "Rh", "Rh", "Rh", "Rh", "Rh", "Rh", "Rh", "Rh", "Rh", "Rh", "Rh", "Rh", "Rh", "Rh", "Rh", "Rh"], "cell": [[8.060381, -2.686794, 0.0], [2.686794, 8.060381, 0.0], [0.0, 0.0, 19.503282]], "positions": [[8.088908, 2.694375, 15.784849], [2.654696, 2.69745, 15.783891], [2.68607, 5.353339, 15.785152], [8.065688, -2.674587, 15.540507], [8.065771, 0.042464, 15.780661], [9.41449, 4.043416, 17.616409], [4.048543, 4.02207, 17.594207], [6.708096, 1.355015, 17.597515], [1.340317, 1.362302, 17.599512], [1.346635, 4.043696, 17.638719], [0.006943, 0.01232, -0.002647], [8.047469, -0.003293, 0.013669], [8.047614, 2.706989, 0.00418], [2.693568, 2.678755, 0.01199], [2.701036, 5.382707, -0.000333], [1.311024, 1.312909, 1.928095], [1.34601, 4.028114, 1.894604], [9.442239, 4.060067, 1.950005], [4.005649, 4.038229, 1.924346], [6.728899, 1.395405, 1.926027], [2.651957, 2.680262, 3.741724], [2.694857, 5.318357, 3.772321], [5.371392, 2.703599, 3.998039], [8.062895, 0.027834, 3.743704], [8.073741, 2.675617, 3.758662], [2.972952, 6.223645, 13.499106], [7.780088, -0.814107, 13.494361], [7.231631, 2.990386, 13.497888], [9.406193, 1.361505, 13.746223], [3.521253, 2.42273, 13.495943], [7.535739, 1.102496, 11.679755], [1.608629, 2.17884, 11.678362], [9.145473, 3.234489, 11.679109], [3.217445, 4.31216, 11.679384], [5.376862, 2.705925, 11.641656], [9.407721, 1.364954, 9.770366], [3.479379, 2.434714, 9.767756], [2.963327, 6.183624, 9.767157], [7.791894, -0.766931, 9.768966], [7.274095, 2.980369, 9.767292], [3.216677, 4.312902, 7.856111], [8.067178, -2.661704, 7.893257], [7.534973, 1.106858, 7.860465], [1.608517, 2.183952, 7.859573], [9.149648, 3.235181, 7.858558], [7.783239, -0.801317, 6.044292], [7.23842, 3.00361, 6.04692], [9.403682, 1.36612, 5.792397], [3.519413, 2.427669, 6.033781], [2.976922, 6.232149, 6.036644], [2.722957, 0.008695, 15.785664], [8.033581, 5.392116, 15.786945], [5.376629, -0.010931, 15.786505], [5.367548, 2.703974, 15.537811], [5.377569, 5.415457, 15.781037], [4.042487, 1.358336, 17.606074], [6.725241, -1.347228, 17.599908], [4.024817, 6.73983, 17.601743], [6.707631, 4.034498, 17.601792], [4.018111, -1.325619, 17.632607], [5.374677, 2.702375, 0.01082], [5.358025, 5.374306, 0.013774], [2.677845, 0.017884, 0.016196], [8.065405, 5.373606, -0.009358], [5.395347, 0.02331, 0.010226], [6.705034, 4.0348, 1.936033], [4.065106, -1.34812, 1.88854], [4.043769, 1.355469, 1.92221], [6.709102, -1.334631, 1.926297], [4.041532, 6.731374, 1.934977], [8.019067, 5.403706, 3.771541], [5.375232, -0.008009, 3.744036], [8.085681, -2.665321, 4.017405], [5.381377, 5.410122, 3.745738], [2.725, -0.007714, 3.746769], [5.6583, 0.850733, 13.497422], [5.093976, 4.562737, 13.493469], [1.859735, 0.301554, 13.496459], [4.035647, -1.322162, 13.742764], [8.895796, 5.110941, 13.497892], [4.848942, 6.475573, 11.678819], [6.981237, 4.865676, 11.679299], [3.77329, 0.546492, 11.677901], [5.903691, -1.063609, 11.677342], [8.063284, -2.66664, 11.641136], [4.034493, -1.324515, 9.765749], [8.853971, 5.12269, 9.765883], [5.647042, 0.809337, 9.76771], [5.104615, 4.605462, 9.767501], [1.903759, 0.292628, 9.767937], [5.906308, -1.058958, 7.854685], [5.374093, 2.708892, 7.89187], [4.851637, 6.476775, 7.856824], [6.982108, 4.866854, 7.854321], [3.773986, 0.548822, 7.853427], [5.089499, 4.564666, 6.037529], [1.863961, 0.312357, 6.040888], [4.031204, -1.312192, 5.80248], [8.902012, 5.113179, 6.03922], [5.66477, 0.856876, 6.033886]]}}], "run_times": ["r²SCAN equation of state in the DFT code (1 atoms): 7 s on 16 vCPUs (AMD EPYC).", "vibrations with the learned potential PET-OMat (108 atoms): 112 s on 16 vCPUs (AMD EPYC).", "search for sites, and vibrations, with the learned potential PET-OMat, 4 runs (88 to 108 atoms): 109 to 199 s each on 16 vCPUs (AMD EPYC, Intel Xeon).", "r²SCAN relaxation, 14 runs (88 to 108 atoms): 40 to 1,180 s each on 16 vCPUs (AMD EPYC, Intel Xeon).", "search for the boundary's structure with the learned potential PET-OMat, 3 runs (88 to 100 atoms): 59 to 96 s each on 16 vCPUs (AMD EPYC)."]}